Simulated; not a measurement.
{"series": "Quadrupole couplings: added H atoms in amorphous InGaZnO₄ (cooled at 3 K/ps)", "what_changes": "the site", "about": "These values are gathered from the members' own records, and the series may have further members that aren't given here. A pair of members is compared in the methods that have both. The methods disagree on it if two put it in opposite orders, each by more than any stated margin, and it's otherwise too close to tell if one is within that margin. Signs are counted likewise. A percentage is null where the mean size is within the margin. Agreement between methods doesn't show that they're right.", "quantities": [{"quantity": "the size of ⁷¹Ga's C_Q at the nearest metal to an H on metal at charge −1, in MHz", "methods_and_checks": ["Plane-wave PAW DFT in VASP 6.6.1, with the potentials In_d, Ga_d_GW, Zn, O and H, at 450 eV, in a periodic amorphous cell of about 72 metal atoms, made self-consistent at the one k-point (¼, ¼, ¼). Each run begins with a rough one in PBEsol, which in a charged cell gives a BRMIX warning, as it starts from neutral atoms. Every run is a single point at a structure that r²SCAN relaxed in our DFT code, in a cell that a learned potential had quenched. A defect's structure is a minimum from a search about one site. It needn't be the lowest there, nor its charge the stable one. The cell has one defect for about 100 O, and a uniform background cancels any charge. Its O are matched to the perfect film's by the least movement, which also names any vacant site, and a distance from the defect is from the nearest of that site and its H. r²SCAN and LAK are meta-GGAs, and HSE06 is a screened hybrid. A quadrupole coupling, as NMR sees it, is C_Q = eQV_zz/h, where V_zz is the largest principal value in size of the electric field gradient at the nucleus, with the atoms at rest and no spin. η is that tensor's asymmetry, from 0 to 1, and near 1 the sign of C_Q means little. Q is 2.85783 for ²H, −25.58 for ¹⁷O, 772 for ¹¹⁵In, 107 for ⁷¹Ga and 122 for ⁶⁷Zn, in mb (Pyykkö, Mol. Phys. 116, 1328, 2018), the last good to 8%. The cores are frozen, so their polarisation is left out. The atoms described are any H, any hydroxyl's O, the nearest metal to any H on metal and, where electrons are trapped, the nearby metal or pair of metals whose spheres gain most s electrons in r²SCAN. Beside an H, those must also match the metals that hold the electrons in our DFT code. If that leaves no O or no metal, the most changed one is added, which is that within 4 Å whose 1s level the defect moves most, up or down. In, Ga and Zn count as bonded to O within 2.65, 2.35 and 2.5 Å, and to H within 2.45, 2.2 and 2.25, and H to O within 1.3. Against PySCF's r²SCAN with all electrons in 11 small molecules, the gradients at In, Ga and Zn were on average 10 to 12% too small with the usual potentials, and 2 to 4% with semicore ones, which free the next s and p shells. With either they were about 4% too small at O, and 3% too large at H. In four cells of amorphous InGaZnO₄, semicore potentials raised In's by 10%, Ga's by 9% and Zn's by 4%. No value here is corrected for that. In five defects' cells with the usual potentials, a cutoff of 600 eV or four k-points moved an element's in r²SCAN by under 1% on average. No larger cell was tried, and no second code has repeated a film. Against seven measured couplings of Zn, Ga and O in crystalline oxides and hydroxides, r²SCAN's median miss was 20%, which misses our bar of 15%, LAK's 20% and HSE06's 18%. r²SCAN's were 20 to 26% too small at three Ga, 43% at the one Zn, and up to 17% too large at three O. With semicore potentials, which we tried afterwards, its median miss was 18%. We found none at In or H, or in a film."], "members": [{"member": "cell 1, site 100, Ga 46 (4 O and 1 H)", "note": "Its form is of a sort that usually isn't the lowest at this charge.", "r²SCAN": 26.9, "HSE06": 27.9}, {"member": "cell 2, site 92, Ga 25 (3 O and 1 H)", "note": "Its form is of a sort that usually isn't the lowest at this charge.", "r²SCAN": 20.9, "LAK": 20.9, "HSE06": 21.6}, {"member": "cell 4, site 98, Ga 36 (4 O and 1 H)", "note": "Its form is of a sort that usually isn't the lowest at this charge.", "r²SCAN": 9.3, "LAK": 9.2, "HSE06": 9.6}, {"member": "cell 6, site 88, Ga 41 (4 O and 1 H)", "note": "Its form leaves a lasting rearrangement of the film. Its form is of a sort that usually isn't the lowest at this charge.", "r²SCAN": 11.9, "LAK": 12.0, "HSE06": 12.2}, {"member": "cell 7, site 105, Ga 38 (4 O and 1 H)", "note": "Its form is of a sort that usually isn't the lowest at this charge.", "r²SCAN": 10.3, "LAK": 10.4, "HSE06": 10.6}, {"member": "cell 7, site 81, Ga 27 (3 O and 1 H)", "note": "Its form leaves a lasting rearrangement of the film. Its form is of a sort that usually isn't the lowest at this charge.", "r²SCAN": 12.1, "LAK": 12.4, "HSE06": 12.7}, {"member": "cell 8, site 156, Ga 36 (5 O and 1 H)", "note": "Its form is of a sort that usually isn't the lowest at this charge.", "r²SCAN": 7.1, "LAK": 7.0, "HSE06": 7.2}]}, {"quantity": "the size of ²H's C_Q at an H on metal at charge −1, in MHz", "methods_and_checks": ["Plane-wave PAW DFT in VASP 6.6.1, with the potentials In_d, Ga_d_GW, Zn, O and H, at 450 eV, in a periodic amorphous cell of about 72 metal atoms, made self-consistent at the one k-point (¼, ¼, ¼). Each run begins with a rough one in PBEsol, which in a charged cell gives a BRMIX warning, as it starts from neutral atoms. Every run is a single point at a structure that r²SCAN relaxed in our DFT code, in a cell that a learned potential had quenched. A defect's structure is a minimum from a search about one site. It needn't be the lowest there, nor its charge the stable one. The cell has one defect for about 100 O, and a uniform background cancels any charge. Its O are matched to the perfect film's by the least movement, which also names any vacant site, and a distance from the defect is from the nearest of that site and its H. r²SCAN and LAK are meta-GGAs, and HSE06 is a screened hybrid. A quadrupole coupling, as NMR sees it, is C_Q = eQV_zz/h, where V_zz is the largest principal value in size of the electric field gradient at the nucleus, with the atoms at rest and no spin. η is that tensor's asymmetry, from 0 to 1, and near 1 the sign of C_Q means little. Q is 2.85783 for ²H, −25.58 for ¹⁷O, 772 for ¹¹⁵In, 107 for ⁷¹Ga and 122 for ⁶⁷Zn, in mb (Pyykkö, Mol. Phys. 116, 1328, 2018), the last good to 8%. The cores are frozen, so their polarisation is left out. The atoms described are any H, any hydroxyl's O, the nearest metal to any H on metal and, where electrons are trapped, the nearby metal or pair of metals whose spheres gain most s electrons in r²SCAN. Beside an H, those must also match the metals that hold the electrons in our DFT code. If that leaves no O or no metal, the most changed one is added, which is that within 4 Å whose 1s level the defect moves most, up or down. In, Ga and Zn count as bonded to O within 2.65, 2.35 and 2.5 Å, and to H within 2.45, 2.2 and 2.25, and H to O within 1.3. Against PySCF's r²SCAN with all electrons in 11 small molecules, the gradients at In, Ga and Zn were on average 10 to 12% too small with the usual potentials, and 2 to 4% with semicore ones, which free the next s and p shells. With either they were about 4% too small at O, and 3% too large at H. In four cells of amorphous InGaZnO₄, semicore potentials raised In's by 10%, Ga's by 9% and Zn's by 4%. No value here is corrected for that. In five defects' cells with the usual potentials, a cutoff of 600 eV or four k-points moved an element's in r²SCAN by under 1% on average. No larger cell was tried, and no second code has repeated a film. Against seven measured couplings of Zn, Ga and O in crystalline oxides and hydroxides, r²SCAN's median miss was 20%, which misses our bar of 15%, LAK's 20% and HSE06's 18%. r²SCAN's were 20 to 26% too small at three Ga, 43% at the one Zn, and up to 17% too large at three O. With semicore potentials, which we tried afterwards, its median miss was 18%. We found none at In or H, or in a film."], "members": [{"note": "Its form is of a sort that usually isn't the lowest at this charge.", "r²SCAN": 0.078, "LAK": 0.081, "HSE06": 0.079}, {"note": "Its form leaves a lasting rearrangement of the film. Its form is of a sort that usually isn't the lowest at this charge.", "r²SCAN": 0.078, "LAK": 0.081, "HSE06": 0.08}, {"note": "Its form is of a sort that usually isn't the lowest at this charge.", "r²SCAN": 0.036, "LAK": 0.037, "HSE06": 0.038}, {"note": "Its form leaves a lasting rearrangement of the film. Its form is of a sort that usually isn't the lowest at this charge.", "r²SCAN": 0.062, "LAK": 0.064, "HSE06": 0.065}, {"note": "Its form is of a sort that usually isn't the lowest at this charge.", "r²SCAN": 0.072, "LAK": 0.074, "HSE06": 0.074}, {"note": "Its form leaves a lasting rearrangement of the film. Its form is of a sort that usually isn't the lowest at this charge.", "r²SCAN": 0.044, "LAK": 0.045, "HSE06": 0.045}, {"note": "Its form is of a sort that usually isn't the lowest at this charge.", "r²SCAN": 0.03, "LAK": 0.031, "HSE06": 0.032}, {"note": "Its form is of a sort that usually isn't the lowest at this charge.", "r²SCAN": 0.079, "LAK": 0.082, "HSE06": 0.081}, {"note": "Its form leaves a lasting rearrangement of the film. Its form is of a sort that usually isn't the lowest at this charge.", "r²SCAN": 0.035, "LAK": 0.036, "HSE06": 0.035}, {"note": "Its form leaves a lasting rearrangement of the film. Its form is of a sort that usually isn't the lowest at this charge.", "r²SCAN": 0.058, "LAK": 0.06, "HSE06": 0.06}, {"note": "Its form is of a sort that usually isn't the lowest at this charge.", "r²SCAN": 0.059, "LAK": 0.061, "HSE06": 0.061}, {"note": "Its form is of a sort that usually isn't the lowest at this charge.", "r²SCAN": 0.063, "LAK": 0.065, "HSE06": 0.065}, {"note": "Its form leaves a lasting rearrangement of the film. Its form is of a sort that usually isn't the lowest at this charge.", "r²SCAN": 0.055, "LAK": 0.056, "HSE06": 0.056}, {"note": "Its form leaves a lasting rearrangement of the film. Its form is of a sort that usually isn't the lowest at this charge.", "r²SCAN": 0.027, "LAK": 0.029, "HSE06": 0.029}, {"note": "Its form leaves a lasting rearrangement of the film. Its form is of a sort that usually isn't the lowest at this charge.", "r²SCAN": 0.076, "LAK": 0.079, "HSE06": 0.077}, {"note": "Its form is of a sort that usually isn't the lowest at this charge.", "r²SCAN": 0.054, "LAK": 0.056, "HSE06": 0.055}, {"note": "Its form leaves a lasting rearrangement of the film. Its form is of a sort that usually isn't the lowest at this charge.", "r²SCAN": 0.041, "LAK": 0.042, "HSE06": 0.042}, {"note": "Its form is of a sort that usually isn't the lowest at this charge.", "r²SCAN": 0.048, "LAK": 0.049, "HSE06": 0.05}, {"note": "Its form leaves a lasting rearrangement of the film. Its form is of a sort that usually isn't the lowest at this charge.", "r²SCAN": 0.069, "LAK": 0.073, "HSE06": 0.069}, {"note": "Its form is of a sort that usually isn't the lowest at this charge.", "r²SCAN": 0.042, "LAK": 0.043, "HSE06": 0.043}, {"note": "Its form is of a sort that usually isn't the lowest at this charge.", "r²SCAN": 0.089, "LAK": 0.092, "HSE06": 0.091}, {"note": "Its form leaves a lasting rearrangement of the film. Its form is of a sort that usually isn't the lowest at this charge.", "r²SCAN": 0.053, "LAK": 0.055, "HSE06": 0.055}, {"note": "Its form leaves a lasting rearrangement of the film. Its form is of a sort that usually isn't the lowest at this charge.", "r²SCAN": 0.031, "LAK": 0.033, "HSE06": 0.032}, {"note": "Its form is of a sort that usually isn't the lowest at this charge.", "r²SCAN": 0.04, "LAK": 0.042, "HSE06": 0.041}, {"note": "Its form leaves a lasting rearrangement of the film. Its form is of a sort that usually isn't the lowest at this charge.", "r²SCAN": 0.041, "LAK": 0.041, "HSE06": 0.042}, {"note": "Its form leaves a lasting rearrangement of the film. Its form is of a sort that usually isn't the lowest at this charge.", "r²SCAN": 0.059, "LAK": 0.061, "HSE06": 0.06}, {"note": "Its form leaves a lasting rearrangement of the film. Its form is of a sort that usually isn't the lowest at this charge.", "r²SCAN": 0.055, "LAK": 0.058, "HSE06": 0.057}, {"note": "Its form is of a sort that usually isn't the lowest at this charge.", "r²SCAN": 0.035, "LAK": 0.036, "HSE06": 0.036}, {"note": "Its form is of a sort that usually isn't the lowest at this charge.", "r²SCAN": 0.07, "LAK": 0.072, "HSE06": 0.074}, {"note": "Its form leaves a lasting rearrangement of the film. Its form is of a sort that usually isn't the lowest at this charge.", "r²SCAN": 0.045, "LAK": 0.047, "HSE06": 0.047}, {"note": "Its form leaves a lasting rearrangement of the film. Its form is of a sort that usually isn't the lowest at this charge.", "r²SCAN": 0.036, "LAK": 0.038, "HSE06": 0.037}], "agreement": {"margin": 0.002, "all methods": {"on_each_member's_sign": {"agree": 31, "disagree": 0}, "on_each_pair's_order": {"agree": 429, "disagree": 0, "too_close_to_tell": 36}}, "LAK against r²SCAN": {"on_each_member's_sign": {"agree": 31, "disagree": 0}, "on_each_pair's_order": {"agree": 429, "disagree": 0, "too_close_to_tell": 36}, "mean_difference": 0.0019, "mean_absolute_difference_as_percent_of_the_mean_size": 3.6, "mean_absolute_difference_in_changes_between_members_as_percent_of_their_mean_size": 4.8}, "HSE06 against r²SCAN": {"on_each_member's_sign": {"agree": 31, "disagree": 0}, "on_each_pair's_order": {"agree": 433, "disagree": 0, "too_close_to_tell": 32}, "mean_difference": 0.00155, "mean_absolute_difference_as_percent_of_the_mean_size": 2.9, "mean_absolute_difference_in_changes_between_members_as_percent_of_their_mean_size": 4.2}}}, {"quantity": "the size of ²H's C_Q at a hydroxyl's H at charge −1 (with two electrons trapped on metals), in MHz", "methods_and_checks": ["Plane-wave PAW DFT in VASP 6.6.1, with the potentials In_d, Ga_d_GW, Zn, O and H, at 450 eV, in a periodic amorphous cell of about 72 metal atoms, made self-consistent at the one k-point (¼, ¼, ¼). Each run begins with a rough one in PBEsol, which in a charged cell gives a BRMIX warning, as it starts from neutral atoms. Every run is a single point at a structure that r²SCAN relaxed in our DFT code, in a cell that a learned potential had quenched. A defect's structure is a minimum from a search about one site. It needn't be the lowest there, nor its charge the stable one. The cell has one defect for about 100 O, and a uniform background cancels any charge. Its O are matched to the perfect film's by the least movement, which also names any vacant site, and a distance from the defect is from the nearest of that site and its H. r²SCAN and LAK are meta-GGAs, and HSE06 is a screened hybrid. A quadrupole coupling, as NMR sees it, is C_Q = eQV_zz/h, where V_zz is the largest principal value in size of the electric field gradient at the nucleus, with the atoms at rest and no spin. η is that tensor's asymmetry, from 0 to 1, and near 1 the sign of C_Q means little. Q is 2.85783 for ²H, −25.58 for ¹⁷O, 772 for ¹¹⁵In, 107 for ⁷¹Ga and 122 for ⁶⁷Zn, in mb (Pyykkö, Mol. Phys. 116, 1328, 2018), the last good to 8%. The cores are frozen, so their polarisation is left out. The atoms described are any H, any hydroxyl's O, the nearest metal to any H on metal and, where electrons are trapped, the nearby metal or pair of metals whose spheres gain most s electrons in r²SCAN. Beside an H, those must also match the metals that hold the electrons in our DFT code. If that leaves no O or no metal, the most changed one is added, which is that within 4 Å whose 1s level the defect moves most, up or down. In, Ga and Zn count as bonded to O within 2.65, 2.35 and 2.5 Å, and to H within 2.45, 2.2 and 2.25, and H to O within 1.3. Against PySCF's r²SCAN with all electrons in 11 small molecules, the gradients at In, Ga and Zn were on average 10 to 12% too small with the usual potentials, and 2 to 4% with semicore ones, which free the next s and p shells. With either they were about 4% too small at O, and 3% too large at H. In four cells of amorphous InGaZnO₄, semicore potentials raised In's by 10%, Ga's by 9% and Zn's by 4%. No value here is corrected for that. In five defects' cells with the usual potentials, a cutoff of 600 eV or four k-points moved an element's in r²SCAN by under 1% on average. No larger cell was tried, and no second code has repeated a film. Against seven measured couplings of Zn, Ga and O in crystalline oxides and hydroxides, r²SCAN's median miss was 20%, which misses our bar of 15%, LAK's 20% and HSE06's 18%. r²SCAN's were 20 to 26% too small at three Ga, 43% at the one Zn, and up to 17% too large at three O. With semicore potentials, which we tried afterwards, its median miss was 18%. We found none at In or H, or in a film."], "members": [{"note": "Its form leaves a lasting rearrangement of the film. Its form is of a sort that in HSE06 is almost never as stable as charge +1, except in Ga-rich films with no In.", "r²SCAN": 0.255, "LAK": 0.255, "HSE06": 0.257}, {"note": "Its form leaves a lasting rearrangement of the film. Its form is of a sort that in HSE06 is almost never as stable as charge +1, except in Ga-rich films with no In.", "r²SCAN": 0.228, "HSE06": 0.228}, {"note": "Its form is shallow in r²SCAN, and may ionise in a larger cell. Its form lies over another that a wider search found at its site. Its form is of a sort that in HSE06 is almost never as stable as charge +1, except in Ga-rich films with no In.", "r²SCAN": 0.22, "LAK": 0.219, "HSE06": 0.222}, {"note": "Its form is shallow in r²SCAN, and may ionise in a larger cell. Its form leaves a lasting rearrangement of the film. Its form is of a sort that in HSE06 is almost never as stable as charge +1, except in Ga-rich films with no In.", "r²SCAN": 0.186, "LAK": 0.183, "HSE06": 0.186}, {"note": "Its form leaves a lasting rearrangement of the film. Its form is of a sort that in HSE06 is almost never as stable as charge +1, except in Ga-rich films with no In.", "r²SCAN": 0.312, "LAK": 0.312, "HSE06": 0.313}, {"note": "Its form is shallow in r²SCAN, and may ionise in a larger cell. Its form lies over another that a wider search found at its site. Its form is of a sort that in HSE06 is almost never as stable as charge +1, except in Ga-rich films with no In.", "r²SCAN": 0.276, "LAK": 0.276, "HSE06": 0.278}, {"note": "Its form leaves a lasting rearrangement of the film. Its form is of a sort that in HSE06 is almost never as stable as charge +1, except in Ga-rich films with no In.", "r²SCAN": 0.261, "LAK": 0.26, "HSE06": 0.262}, {"note": "Its form is shallow in r²SCAN, and may ionise in a larger cell. Its form is of a sort that in HSE06 is almost never as stable as charge +1, except in Ga-rich films with no In.", "r²SCAN": 0.228, "HSE06": 0.23}, {"note": "Its form leaves a lasting rearrangement of the film. Its form is of a sort that in HSE06 is almost never as stable as charge +1, except in Ga-rich films with no In.", "r²SCAN": 0.159, "LAK": 0.155, "HSE06": 0.16}, {"note": "Its form is shallow in r²SCAN, and may ionise in a larger cell. Its form leaves a lasting rearrangement of the film. Its form lies over another that a wider search found at its site. Its form is of a sort that in HSE06 is almost never as stable as charge +1, except in Ga-rich films with no In.", "r²SCAN": 0.16, "LAK": 0.157, "HSE06": 0.16}, {"note": "Its form is shallow in r²SCAN, and may ionise in a larger cell. Its form is of a sort that in HSE06 is almost never as stable as charge +1, except in Ga-rich films with no In.", "r²SCAN": 0.189, "LAK": 0.186, "HSE06": 0.189}, {"note": "Its form leaves a lasting rearrangement of the film. Its form is of a sort that in HSE06 is almost never as stable as charge +1, except in Ga-rich films with no In.", "r²SCAN": 0.267, "LAK": 0.267, "HSE06": 0.269}, {"note": "Its form is shallow in r²SCAN, and may ionise in a larger cell. Its form leaves a lasting rearrangement of the film. Its form is of a sort that in HSE06 is almost never as stable as charge +1, except in Ga-rich films with no In."}, {"note": "Its form leaves a lasting rearrangement of the film. Its form is of a sort that in HSE06 is almost never as stable as charge +1, except in Ga-rich films with no In."}, {"note": "Its form is shallow in r²SCAN, and may ionise in a larger cell. Its form is of a sort that in HSE06 is almost never as stable as charge +1, except in Ga-rich films with no In.", "r²SCAN": 0.276, "LAK": 0.276, "HSE06": 0.279}, {"note": "Its form lies over another that a wider search found at its site. Its form is of a sort that in HSE06 is almost never as stable as charge +1, except in Ga-rich films with no In.", "r²SCAN": 0.236, "LAK": 0.235, "HSE06": 0.238}, {"note": "Its form leaves a lasting rearrangement of the film. Its form is of a sort that in HSE06 is almost never as stable as charge +1, except in Ga-rich films with no In.", "r²SCAN": 0.275, "LAK": 0.275, "HSE06": 0.276}, {"note": "Its form leaves a lasting rearrangement of the film. Its form is of a sort that in HSE06 is almost never as stable as charge +1, except in Ga-rich films with no In. Its form relaxes to another structure in HSE06.", "r²SCAN": 0.282, "LAK": 0.282, "HSE06": 0.284}, {"note": "Its form is of a sort that in HSE06 is almost never as stable as charge +1, except in Ga-rich films with no In.", "r²SCAN": 0.136, "LAK": 0.13, "HSE06": 0.136}, {"note": "Its form is of a sort that in HSE06 is almost never as stable as charge +1, except in Ga-rich films with no In.", "r²SCAN": 0.298, "LAK": 0.298, "HSE06": 0.3}, {"note": "Its form is shallow in r²SCAN, and may ionise in a larger cell. Its form leaves a lasting rearrangement of the film. Its form is of a sort that in HSE06 is almost never as stable as charge +1, except in Ga-rich films with no In."}, {"note": "Its form is shallow in r²SCAN, and may ionise in a larger cell. Its form is of a sort that in HSE06 is almost never as stable as charge +1, except in Ga-rich films with no In.", "r²SCAN": 0.256, "LAK": 0.256, "HSE06": 0.258}, {"note": "Its form is shallow in r²SCAN, and may ionise in a larger cell. Its form is of a sort that in HSE06 is almost never as stable as charge +1, except in Ga-rich films with no In.", "r²SCAN": 0.142, "LAK": 0.136, "HSE06": 0.142}, {"note": "Its form is shallow in r²SCAN, and may ionise in a larger cell. Its form leaves a lasting rearrangement of the film. Its form is of a sort that in HSE06 is almost never as stable as charge +1, except in Ga-rich films with no In.", "r²SCAN": 0.288, "LAK": 0.288, "HSE06": 0.29}, {"note": "Its form is shallow in r²SCAN, and may ionise in a larger cell. Its form leaves a lasting rearrangement of the film. Its form is of a sort that in HSE06 is almost never as stable as charge +1, except in Ga-rich films with no In.", "r²SCAN": 0.214, "LAK": 0.213, "HSE06": 0.216}, {"note": "Its form lies over another that a wider search found at its site. Its form is of a sort that in HSE06 is almost never as stable as charge +1, except in Ga-rich films with no In.", "r²SCAN": 0.311, "LAK": 0.312, "HSE06": 0.313}, {"note": "Its form leaves a lasting rearrangement of the film. Its form lies over another that a wider search found at its site. Its form is of a sort that in HSE06 is almost never as stable as charge +1, except in Ga-rich films with no In.", "r²SCAN": 0.216, "LAK": 0.214, "HSE06": 0.217}, {"note": "Its form is of a sort that in HSE06 is almost never as stable as charge +1, except in Ga-rich films with no In.", "r²SCAN": 0.291, "LAK": 0.292, "HSE06": 0.292}, {"note": "Its form leaves a lasting rearrangement of the film. Its form is of a sort that in HSE06 is almost never as stable as charge +1, except in Ga-rich films with no In.", "r²SCAN": 0.179, "LAK": 0.175, "HSE06": 0.18}, {"note": "Its form is shallow in r²SCAN, and may ionise in a larger cell. Its form leaves a lasting rearrangement of the film. Its form lies over another that a wider search found at its site. Its form is of a sort that in HSE06 is almost never as stable as charge +1, except in Ga-rich films with no In.", "r²SCAN": 0.22, "LAK": 0.217, "HSE06": 0.221}, {"note": "Its form leaves a lasting rearrangement of the film. Its form is of a sort that in HSE06 is almost never as stable as charge +1, except in Ga-rich films with no In.", "r²SCAN": 0.29, "LAK": 0.291, "HSE06": 0.292}, {"note": "Its form is shallow in r²SCAN, and may ionise in a larger cell. Its form leaves a lasting rearrangement of the film. Its form is of a sort that in HSE06 is almost never as stable as charge +1, except in Ga-rich films with no In.", "LAK": 0.223}, {"note": "Its form is shallow in r²SCAN, and may ionise in a larger cell. Its form is of a sort that in HSE06 is almost never as stable as charge +1, except in Ga-rich films with no In.", "r²SCAN": 0.273, "LAK": 0.274, "HSE06": 0.275}]}, {"quantity": "the size of ²H's C_Q at a hydroxyl's H at charge +1, in MHz", "methods_and_checks": ["Plane-wave PAW DFT in VASP 6.6.1, with the potentials In_d, Ga_d_GW, Zn, O and H, at 450 eV, in a periodic amorphous cell of about 72 metal atoms, made self-consistent at the one k-point (¼, ¼, ¼). Each run begins with a rough one in PBEsol, which in a charged cell gives a BRMIX warning, as it starts from neutral atoms. Every run is a single point at a structure that r²SCAN relaxed in our DFT code, in a cell that a learned potential had quenched. A defect's structure is a minimum from a search about one site. It needn't be the lowest there, nor its charge the stable one. The cell has one defect for about 100 O, and a uniform background cancels any charge. Its O are matched to the perfect film's by the least movement, which also names any vacant site, and a distance from the defect is from the nearest of that site and its H. r²SCAN and LAK are meta-GGAs, and HSE06 is a screened hybrid. A quadrupole coupling, as NMR sees it, is C_Q = eQV_zz/h, where V_zz is the largest principal value in size of the electric field gradient at the nucleus, with the atoms at rest and no spin. η is that tensor's asymmetry, from 0 to 1, and near 1 the sign of C_Q means little. Q is 2.85783 for ²H, −25.58 for ¹⁷O, 772 for ¹¹⁵In, 107 for ⁷¹Ga and 122 for ⁶⁷Zn, in mb (Pyykkö, Mol. Phys. 116, 1328, 2018), the last good to 8%. The cores are frozen, so their polarisation is left out. The atoms described are any H, any hydroxyl's O, the nearest metal to any H on metal and, where electrons are trapped, the nearby metal or pair of metals whose spheres gain most s electrons in r²SCAN. Beside an H, those must also match the metals that hold the electrons in our DFT code. If that leaves no O or no metal, the most changed one is added, which is that within 4 Å whose 1s level the defect moves most, up or down. In, Ga and Zn count as bonded to O within 2.65, 2.35 and 2.5 Å, and to H within 2.45, 2.2 and 2.25, and H to O within 1.3. Against PySCF's r²SCAN with all electrons in 11 small molecules, the gradients at In, Ga and Zn were on average 10 to 12% too small with the usual potentials, and 2 to 4% with semicore ones, which free the next s and p shells. With either they were about 4% too small at O, and 3% too large at H. In four cells of amorphous InGaZnO₄, semicore potentials raised In's by 10%, Ga's by 9% and Zn's by 4%. No value here is corrected for that. In five defects' cells with the usual potentials, a cutoff of 600 eV or four k-points moved an element's in r²SCAN by under 1% on average. No larger cell was tried, and no second code has repeated a film. Against seven measured couplings of Zn, Ga and O in crystalline oxides and hydroxides, r²SCAN's median miss was 20%, which misses our bar of 15%, LAK's 20% and HSE06's 18%. r²SCAN's were 20 to 26% too small at three Ga, 43% at the one Zn, and up to 17% too large at three O. With semicore potentials, which we tried afterwards, its median miss was 18%. We found none at In or H, or in a film."], "members": [{"note": "Its form leaves a lasting rearrangement of the film. Its form lies over another that a wider search found at its site.", "r²SCAN": 0.224, "LAK": 0.222}, {"r²SCAN": 0.282, "LAK": 0.282, "HSE06": 0.283}, {"note": "Its form leaves a lasting rearrangement of the film. Its form lies over another that a wider search found at its site.", "r²SCAN": 0.244, "LAK": 0.243, "HSE06": 0.245}, {"note": "Its form leaves a lasting rearrangement of the film.", "r²SCAN": 0.242, "LAK": 0.241, "HSE06": 0.243}, {"r²SCAN": 0.291, "LAK": 0.291, "HSE06": 0.293}, {"note": "Its form leaves a lasting rearrangement of the film.", "r²SCAN": 0.278, "LAK": 0.277, "HSE06": 0.279}, {"note": "Its form leaves a lasting rearrangement of the film.", "r²SCAN": 0.233, "LAK": 0.232, "HSE06": 0.235}, {"note": "Its form lies over another that a wider search found at its site.", "r²SCAN": 0.202, "LAK": 0.2, "HSE06": 0.202}, {"note": "Its form leaves a lasting rearrangement of the film. Its form lies over another that a wider search found at its site.", "r²SCAN": 0.273, "LAK": 0.273, "HSE06": 0.275}, {"note": "Its form leaves a lasting rearrangement of the film.", "r²SCAN": 0.214, "LAK": 0.213, "HSE06": 0.215}, {"note": "Its form leaves a lasting rearrangement of the film.", "r²SCAN": 0.218, "LAK": 0.217, "HSE06": 0.219}, {"r²SCAN": 0.267, "LAK": 0.266, "HSE06": 0.268}, {"note": "Its form leaves a lasting rearrangement of the film.", "r²SCAN": 0.247, "LAK": 0.247, "HSE06": 0.248}, {"r²SCAN": 0.219, "LAK": 0.218, "HSE06": 0.22}, {"r²SCAN": 0.145, "LAK": 0.14, "HSE06": 0.145}, {"r²SCAN": 0.247, "LAK": 0.245, "HSE06": 0.249}, {"r²SCAN": 0.243, "LAK": 0.242, "HSE06": 0.244}, {"r²SCAN": 0.282, "LAK": 0.282, "HSE06": 0.283}, {"r²SCAN": 0.214, "LAK": 0.212, "HSE06": 0.214}, {"note": "Its form lies over another that a wider search found at its site.", "r²SCAN": 0.19, "LAK": 0.187, "HSE06": 0.191}, {"note": "Its form leaves a lasting rearrangement of the film.", "r²SCAN": 0.128, "LAK": 0.123, "HSE06": 0.127}, {"r²SCAN": 0.251, "LAK": 0.25, "HSE06": 0.252}, {"r²SCAN": 0.238, "LAK": 0.237, "HSE06": 0.238}, {"r²SCAN": 0.15, "LAK": 0.144, "HSE06": 0.15}, {"r²SCAN": 0.273, "LAK": 0.272, "HSE06": 0.275}, {"note": "Its form leaves a lasting rearrangement of the film.", "r²SCAN": 0.27, "LAK": 0.27, "HSE06": 0.271}, {"note": "Its form leaves a lasting rearrangement of the film.", "r²SCAN": 0.189, "LAK": 0.187, "HSE06": 0.19}, {"LAK": 0.182}, {"LAK": 0.183}, {"r²SCAN": 0.299, "LAK": 0.3, "HSE06": 0.301}, {"r²SCAN": 0.289, "LAK": 0.289, "HSE06": 0.29}, {"r²SCAN": 0.201, "LAK": 0.199, "HSE06": 0.202}, {"r²SCAN": 0.235, "LAK": 0.234, "HSE06": 0.236}]}, {"quantity": "the size of ¹¹⁵In's C_Q at a metal with a share of the trapped electrons at charge −1 (with two electrons trapped on metals), in MHz", "methods_and_checks": ["Plane-wave PAW DFT in VASP 6.6.1, with the potentials In_d, Ga_d_GW, Zn, O and H, at 450 eV, in a periodic amorphous cell of about 72 metal atoms, made self-consistent at the one k-point (¼, ¼, ¼). Each run begins with a rough one in PBEsol, which in a charged cell gives a BRMIX warning, as it starts from neutral atoms. Every run is a single point at a structure that r²SCAN relaxed in our DFT code, in a cell that a learned potential had quenched. A defect's structure is a minimum from a search about one site. It needn't be the lowest there, nor its charge the stable one. The cell has one defect for about 100 O, and a uniform background cancels any charge. Its O are matched to the perfect film's by the least movement, which also names any vacant site, and a distance from the defect is from the nearest of that site and its H. r²SCAN and LAK are meta-GGAs, and HSE06 is a screened hybrid. A quadrupole coupling, as NMR sees it, is C_Q = eQV_zz/h, where V_zz is the largest principal value in size of the electric field gradient at the nucleus, with the atoms at rest and no spin. η is that tensor's asymmetry, from 0 to 1, and near 1 the sign of C_Q means little. Q is 2.85783 for ²H, −25.58 for ¹⁷O, 772 for ¹¹⁵In, 107 for ⁷¹Ga and 122 for ⁶⁷Zn, in mb (Pyykkö, Mol. Phys. 116, 1328, 2018), the last good to 8%. The cores are frozen, so their polarisation is left out. The atoms described are any H, any hydroxyl's O, the nearest metal to any H on metal and, where electrons are trapped, the nearby metal or pair of metals whose spheres gain most s electrons in r²SCAN. Beside an H, those must also match the metals that hold the electrons in our DFT code. If that leaves no O or no metal, the most changed one is added, which is that within 4 Å whose 1s level the defect moves most, up or down. In, Ga and Zn count as bonded to O within 2.65, 2.35 and 2.5 Å, and to H within 2.45, 2.2 and 2.25, and H to O within 1.3. Against PySCF's r²SCAN with all electrons in 11 small molecules, the gradients at In, Ga and Zn were on average 10 to 12% too small with the usual potentials, and 2 to 4% with semicore ones, which free the next s and p shells. With either they were about 4% too small at O, and 3% too large at H. In four cells of amorphous InGaZnO₄, semicore potentials raised In's by 10%, Ga's by 9% and Zn's by 4%. No value here is corrected for that. In five defects' cells with the usual potentials, a cutoff of 600 eV or four k-points moved an element's in r²SCAN by under 1% on average. No larger cell was tried, and no second code has repeated a film. Against seven measured couplings of Zn, Ga and O in crystalline oxides and hydroxides, r²SCAN's median miss was 20%, which misses our bar of 15%, LAK's 20% and HSE06's 18%. r²SCAN's were 20 to 26% too small at three Ga, 43% at the one Zn, and up to 17% too large at three O. With semicore potentials, which we tried afterwards, its median miss was 18%. We found none at In or H, or in a film."], "members": [{"member": "cell 1, site 100, In 17 (4 O)", "note": "Its form leaves a lasting rearrangement of the film. Its form is of a sort that in HSE06 is almost never as stable as charge +1, except in Ga-rich films with no In.", "r²SCAN": 280.0, "LAK": 289.0, "HSE06": 292.0}, {"member": "cell 1, site 114, In 12 (4 O)", "note": "Its form leaves a lasting rearrangement of the film. Its form is of a sort that in HSE06 is almost never as stable as charge +1, except in Ga-rich films with no In.", "r²SCAN": 298.0, "LAK": 311.0, "HSE06": 315.0}, {"note": "Its form is shallow in r²SCAN, and may ionise in a larger cell. Its form lies over another that a wider search found at its site. Its form is of a sort that in HSE06 is almost never as stable as charge +1, except in Ga-rich films with no In.", "r²SCAN": 269.0, "LAK": 268.0, "HSE06": 285.0}, {"note": "Its form is shallow in r²SCAN, and may ionise in a larger cell. Its form lies over another that a wider search found at its site. Its form is of a sort that in HSE06 is almost never as stable as charge +1, except in Ga-rich films with no In.", "r²SCAN": 336.0, "LAK": 335.0, "HSE06": 352.0}, {"member": "cell 1, site 140, In 9 (3 O)", "note": "Its form is shallow in r²SCAN, and may ionise in a larger cell. Its form leaves a lasting rearrangement of the film. Its form is of a sort that in HSE06 is almost never as stable as charge +1, except in Ga-rich films with no In.", "r²SCAN": 302.0, "LAK": 322.0, "HSE06": 329.0}, {"member": "cell 2, site 106, In 17 (5 O)", "note": "Its form leaves a lasting rearrangement of the film. Its form is of a sort that in HSE06 is almost never as stable as charge +1, except in Ga-rich films with no In.", "r²SCAN": 196.0, "LAK": 201.0, "HSE06": 211.0}, {"member": "cell 2, site 154, In 4 (3 O)", "note": "Its form is shallow in r²SCAN, and may ionise in a larger cell. Its form lies over another that a wider search found at its site. Its form is of a sort that in HSE06 is almost never as stable as charge +1, except in Ga-rich films with no In.", "r²SCAN": 289.0, "LAK": 299.0, "HSE06": 303.0}, {"member": "cell 2, site 90, In 12 (4 O)", "note": "Its form leaves a lasting rearrangement of the film. Its form is of a sort that in HSE06 is almost never as stable as charge +1, except in Ga-rich films with no In.", "r²SCAN": 349.0, "LAK": 361.0, "HSE06": 373.0}, {"member": "cell 2, site 92, In 2 (4 O)", "note": "Its form is shallow in r²SCAN, and may ionise in a larger cell. Its form is of a sort that in HSE06 is almost never as stable as charge +1, except in Ga-rich films with no In.", "r²SCAN": 260.0, "LAK": 271.0, "HSE06": 285.0}, {"member": "cell 3, site 111, In 12 (5 O)", "note": "Its form leaves a lasting rearrangement of the film. Its form is of a sort that in HSE06 is almost never as stable as charge +1, except in Ga-rich films with no In.", "r²SCAN": 285.0, "LAK": 298.0, "HSE06": 307.0}, {"member": "cell 3, site 115, In 8 (4 O)", "note": "Its form is shallow in r²SCAN, and may ionise in a larger cell. Its form leaves a lasting rearrangement of the film. Its form lies over another that a wider search found at its site. Its form is of a sort that in HSE06 is almost never as stable as charge +1, except in Ga-rich films with no In.", "r²SCAN": 222.0, "LAK": 226.0, "HSE06": 240.0}, {"member": "cell 3, site 72, In 15 (4 O)", "note": "Its form is shallow in r²SCAN, and may ionise in a larger cell. Its form is of a sort that in HSE06 is almost never as stable as charge +1, except in Ga-rich films with no In.", "r²SCAN": 496.0, "LAK": 505.0, "HSE06": 526.0}, {"member": "cell 3, site 85, In 13 (4 O)", "note": "Its form leaves a lasting rearrangement of the film. Its form is of a sort that in HSE06 is almost never as stable as charge +1, except in Ga-rich films with no In.", "r²SCAN": 237.0, "LAK": 247.0, "HSE06": 256.0}, {"member": "cell 3, site 85, In 19 (4 O)", "note": "Its form leaves a lasting rearrangement of the film. Its form is of a sort that in HSE06 is almost never as stable as charge +1, except in Ga-rich films with no In.", "r²SCAN": 246.0, "LAK": 263.0, "HSE06": 266.0}, {"member": "cell 4, site 88, In 9 (3 O)", "note": "Its form is shallow in r²SCAN, and may ionise in a larger cell. Its form is of a sort that in HSE06 is almost never as stable as charge +1, except in Ga-rich films with no In.", "r²SCAN": 279.0, "LAK": 296.0, "HSE06": 294.0}, {"member": "cell 4, site 98, In 5 (4 O)", "note": "Its form lies over another that a wider search found at its site. Its form is of a sort that in HSE06 is almost never as stable as charge +1, except in Ga-rich films with no In.", "r²SCAN": 417.0, "LAK": 430.0, "HSE06": 441.0}, {"member": "cell 5, site 112, In 1 (3 O)", "note": "Its form leaves a lasting rearrangement of the film. Its form is of a sort that in HSE06 is almost never as stable as charge +1, except in Ga-rich films with no In.", "r²SCAN": 440.0, "LAK": 450.0, "HSE06": 468.0}, {"member": "cell 5, site 127, In 17 (4 O)", "note": "Its form leaves a lasting rearrangement of the film. Its form is of a sort that in HSE06 is almost never as stable as charge +1, except in Ga-rich films with no In. Its form relaxes to another structure in HSE06.", "r²SCAN": 141.0, "LAK": 147.0, "HSE06": 153.0}, {"member": "cell 5, site 73, In 2 (4 O)", "note": "Its form is of a sort that in HSE06 is almost never as stable as charge +1, except in Ga-rich films with no In.", "r²SCAN": 366.0, "LAK": 380.0, "HSE06": 393.0}, {"member": "cell 5, site 73, In 6 (4 O)", "note": "Its form is of a sort that in HSE06 is almost never as stable as charge +1, except in Ga-rich films with no In.", "r²SCAN": 377.0, "LAK": 379.0, "HSE06": 397.0}, {"member": "cell 5, site 91, In 12 (3 O)", "note": "Its form is of a sort that in HSE06 is almost never as stable as charge +1, except in Ga-rich films with no In.", "r²SCAN": 283.0, "LAK": 293.0, "HSE06": 302.0}, {"note": "Its form is shallow in r²SCAN, and may ionise in a larger cell. Its form leaves a lasting rearrangement of the film. Its form is of a sort that in HSE06 is almost never as stable as charge +1, except in Ga-rich films with no In."}, {"note": "Its form is shallow in r²SCAN, and may ionise in a larger cell. Its form leaves a lasting rearrangement of the film. Its form is of a sort that in HSE06 is almost never as stable as charge +1, except in Ga-rich films with no In."}, {"member": "cell 6, site 148, In 21 (3 O)", "note": "Its form is shallow in r²SCAN, and may ionise in a larger cell. Its form is of a sort that in HSE06 is almost never as stable as charge +1, except in Ga-rich films with no In.", "r²SCAN": 385.0, "LAK": 380.0, "HSE06": 395.0}, {"member": "cell 6, site 88, In 21 (3 O)", "note": "Its form is shallow in r²SCAN, and may ionise in a larger cell. Its form is of a sort that in HSE06 is almost never as stable as charge +1, except in Ga-rich films with no In.", "r²SCAN": 183.0, "LAK": 179.0, "HSE06": 187.0}, {"member": "cell 6, site 91, In 21 (4 O)", "note": "Its form is shallow in r²SCAN, and may ionise in a larger cell. Its form leaves a lasting rearrangement of the film. Its form is of a sort that in HSE06 is almost never as stable as charge +1, except in Ga-rich films with no In.", "r²SCAN": 353.0, "LAK": 365.0, "HSE06": 378.0}, {"member": "cell 7, site 105, In 21 (3 O)", "note": "Its form is shallow in r²SCAN, and may ionise in a larger cell. Its form leaves a lasting rearrangement of the film. Its form is of a sort that in HSE06 is almost never as stable as charge +1, except in Ga-rich films with no In.", "r²SCAN": 253.0, "LAK": 256.0, "HSE06": 263.0}, {"member": "cell 7, site 75, In 15 (4 O)", "note": "Its form leaves a lasting rearrangement of the film. Its form lies over another that a wider search found at its site. Its form is of a sort that in HSE06 is almost never as stable as charge +1, except in Ga-rich films with no In.", "r²SCAN": 420.0, "LAK": 431.0, "HSE06": 449.0}, {"member": "cell 7, site 81, In 21 (4 O)", "note": "Its form is of a sort that in HSE06 is almost never as stable as charge +1, except in Ga-rich films with no In.", "r²SCAN": 349.0, "LAK": 355.0, "HSE06": 373.0}, {"note": "Its form leaves a lasting rearrangement of the film. Its form is of a sort that in HSE06 is almost never as stable as charge +1, except in Ga-rich films with no In.", "r²SCAN": 388.0, "LAK": 399.0, "HSE06": 413.0}, {"member": "cell 8, site 156, In 9 (4 O)", "note": "Its form is shallow in r²SCAN, and may ionise in a larger cell. Its form leaves a lasting rearrangement of the film. Its form lies over another that a wider search found at its site. Its form is of a sort that in HSE06 is almost never as stable as charge +1, except in Ga-rich films with no In.", "r²SCAN": 320.0, "LAK": 333.0, "HSE06": 346.0}, {"note": "Its form is shallow in r²SCAN, and may ionise in a larger cell. Its form leaves a lasting rearrangement of the film. Its form is of a sort that in HSE06 is almost never as stable as charge +1, except in Ga-rich films with no In.", "r²SCAN": 111.0, "LAK": 103.0, "HSE06": 112.0}, {"member": "cell 8, site 93, In 13 (5 O)", "note": "Its form is shallow in r²SCAN, and may ionise in a larger cell. Its form is of a sort that in HSE06 is almost never as stable as charge +1, except in Ga-rich films with no In.", "r²SCAN": 128.0, "LAK": 137.0, "HSE06": 143.0}]}, {"quantity": "the size of ¹¹⁵In's C_Q at the most changed metal within 4 Å at charge +1, in MHz", "methods_and_checks": ["Plane-wave PAW DFT in VASP 6.6.1, with the potentials In_d, Ga_d_GW, Zn, O and H, at 450 eV, in a periodic amorphous cell of about 72 metal atoms, made self-consistent at the one k-point (¼, ¼, ¼). Each run begins with a rough one in PBEsol, which in a charged cell gives a BRMIX warning, as it starts from neutral atoms. Every run is a single point at a structure that r²SCAN relaxed in our DFT code, in a cell that a learned potential had quenched. A defect's structure is a minimum from a search about one site. It needn't be the lowest there, nor its charge the stable one. The cell has one defect for about 100 O, and a uniform background cancels any charge. Its O are matched to the perfect film's by the least movement, which also names any vacant site, and a distance from the defect is from the nearest of that site and its H. r²SCAN and LAK are meta-GGAs, and HSE06 is a screened hybrid. A quadrupole coupling, as NMR sees it, is C_Q = eQV_zz/h, where V_zz is the largest principal value in size of the electric field gradient at the nucleus, with the atoms at rest and no spin. η is that tensor's asymmetry, from 0 to 1, and near 1 the sign of C_Q means little. Q is 2.85783 for ²H, −25.58 for ¹⁷O, 772 for ¹¹⁵In, 107 for ⁷¹Ga and 122 for ⁶⁷Zn, in mb (Pyykkö, Mol. Phys. 116, 1328, 2018), the last good to 8%. The cores are frozen, so their polarisation is left out. The atoms described are any H, any hydroxyl's O, the nearest metal to any H on metal and, where electrons are trapped, the nearby metal or pair of metals whose spheres gain most s electrons in r²SCAN. Beside an H, those must also match the metals that hold the electrons in our DFT code. If that leaves no O or no metal, the most changed one is added, which is that within 4 Å whose 1s level the defect moves most, up or down. In, Ga and Zn count as bonded to O within 2.65, 2.35 and 2.5 Å, and to H within 2.45, 2.2 and 2.25, and H to O within 1.3. Against PySCF's r²SCAN with all electrons in 11 small molecules, the gradients at In, Ga and Zn were on average 10 to 12% too small with the usual potentials, and 2 to 4% with semicore ones, which free the next s and p shells. With either they were about 4% too small at O, and 3% too large at H. In four cells of amorphous InGaZnO₄, semicore potentials raised In's by 10%, Ga's by 9% and Zn's by 4%. No value here is corrected for that. In five defects' cells with the usual potentials, a cutoff of 600 eV or four k-points moved an element's in r²SCAN by under 1% on average. No larger cell was tried, and no second code has repeated a film. Against seven measured couplings of Zn, Ga and O in crystalline oxides and hydroxides, r²SCAN's median miss was 20%, which misses our bar of 15%, LAK's 20% and HSE06's 18%. r²SCAN's were 20 to 26% too small at three Ga, 43% at the one Zn, and up to 17% too large at three O. With semicore potentials, which we tried afterwards, its median miss was 18%. We found none at In or H, or in a film."], "members": [{"member": "cell 1, site 100, In 8 (6 O)", "note": "Its form leaves a lasting rearrangement of the film. Its form lies over another that a wider search found at its site.", "r²SCAN": 253.0, "LAK": 251.0, "HSE06": 267.0}, {"member": "cell 1, site 100, from a later search, In 16 (6 O)", "r²SCAN": 298.0, "LAK": 296.0, "HSE06": 311.0}, {"member": "cell 1, site 114, In 8 (5 O)", "note": "Its form leaves a lasting rearrangement of the film. Its form lies over another that a wider search found at its site.", "r²SCAN": 324.0, "LAK": 321.0, "HSE06": 342.0}, {"member": "cell 1, site 114, from a later search, In 8 (5 O)", "note": "Its form leaves a lasting rearrangement of the film.", "r²SCAN": 310.0, "LAK": 307.0, "HSE06": 327.0}, {"r²SCAN": 259.0, "LAK": 257.0, "HSE06": 272.0}, {"member": "cell 2, site 106, In 1 (6 O)", "note": "Its form leaves a lasting rearrangement of the film.", "r²SCAN": 139.0, "LAK": 138.0, "HSE06": 147.0}, {"member": "cell 2, site 154, In 18 (5 O)", "note": "Its form lies over another that a wider search found at its site.", "r²SCAN": 359.0, "LAK": 355.0, "HSE06": 379.0}, {"r²SCAN": 214.0, "LAK": 211.0, "HSE06": 222.0}, {"member": "cell 4, site 88, In 11 (5 O)", "r²SCAN": 204.0, "LAK": 203.0, "HSE06": 214.0}, {"member": "cell 4, site 98, In 7 (6 O)", "r²SCAN": 291.0, "LAK": 289.0, "HSE06": 304.0}, {"member": "cell 5, site 112, In 12 (5 O)", "r²SCAN": 320.0, "LAK": 316.0, "HSE06": 339.0}, {"member": "cell 5, site 73, In 2 (5 O)", "note": "Its form lies over another that a wider search found at its site.", "r²SCAN": 248.0, "LAK": 244.0, "HSE06": 261.0}, {"member": "cell 6, site 91, In 0 (5 O)", "r²SCAN": 265.0, "LAK": 265.0, "HSE06": 281.0}, {"member": "cell 7, site 75, In 21 (5 O)", "r²SCAN": 263.0, "LAK": 257.0, "HSE06": 279.0}, {"r²SCAN": 277.0, "LAK": 276.0, "HSE06": 293.0}, {"member": "cell 8, site 156, In 2 (6 O)", "r²SCAN": 213.0, "LAK": 212.0, "HSE06": 223.0}, {"r²SCAN": 147.0, "LAK": 144.0, "HSE06": 155.0}, {"member": "cell 8, site 93, In 5 (5 O)", "r²SCAN": 201.0, "LAK": 197.0, "HSE06": 212.0}], "agreement": {"margin": 2.0, "all methods": {"on_each_member's_sign": {"agree": 18, "disagree": 0}, "on_each_pair's_order": {"disagree": 0, "too_close_to_tell": 4}}, "LAK against r²SCAN": {"on_each_member's_sign": {"agree": 18, "disagree": 0}, "on_each_pair's_order": {"agree": 150, "disagree": 0, "too_close_to_tell": 3}, "mean_difference": -2.56, "mean_absolute_difference_as_percent_of_the_mean_size": 1.0, "mean_absolute_difference_in_changes_between_members_as_percent_of_their_mean_size": 2.5}, "HSE06 against r²SCAN": {"on_each_member's_sign": {"agree": 18, "disagree": 0}, "on_each_pair's_order": {"agree": 150, "disagree": 0, "too_close_to_tell": 3}, "mean_difference": 13.5, "mean_absolute_difference_as_percent_of_the_mean_size": 5.3, "mean_absolute_difference_in_changes_between_members_as_percent_of_their_mean_size": 6.4}}}, {"quantity": "the size of ¹⁷O's C_Q at the most changed O within 4 Å at charge −1, in MHz", "methods_and_checks": ["Plane-wave PAW DFT in VASP 6.6.1, with the potentials In_d, Ga_d_GW, Zn, O and H, at 450 eV, in a periodic amorphous cell of about 72 metal atoms, made self-consistent at the one k-point (¼, ¼, ¼). Each run begins with a rough one in PBEsol, which in a charged cell gives a BRMIX warning, as it starts from neutral atoms. Every run is a single point at a structure that r²SCAN relaxed in our DFT code, in a cell that a learned potential had quenched. A defect's structure is a minimum from a search about one site. It needn't be the lowest there, nor its charge the stable one. The cell has one defect for about 100 O, and a uniform background cancels any charge. Its O are matched to the perfect film's by the least movement, which also names any vacant site, and a distance from the defect is from the nearest of that site and its H. r²SCAN and LAK are meta-GGAs, and HSE06 is a screened hybrid. A quadrupole coupling, as NMR sees it, is C_Q = eQV_zz/h, where V_zz is the largest principal value in size of the electric field gradient at the nucleus, with the atoms at rest and no spin. η is that tensor's asymmetry, from 0 to 1, and near 1 the sign of C_Q means little. Q is 2.85783 for ²H, −25.58 for ¹⁷O, 772 for ¹¹⁵In, 107 for ⁷¹Ga and 122 for ⁶⁷Zn, in mb (Pyykkö, Mol. Phys. 116, 1328, 2018), the last good to 8%. The cores are frozen, so their polarisation is left out. The atoms described are any H, any hydroxyl's O, the nearest metal to any H on metal and, where electrons are trapped, the nearby metal or pair of metals whose spheres gain most s electrons in r²SCAN. Beside an H, those must also match the metals that hold the electrons in our DFT code. If that leaves no O or no metal, the most changed one is added, which is that within 4 Å whose 1s level the defect moves most, up or down. In, Ga and Zn count as bonded to O within 2.65, 2.35 and 2.5 Å, and to H within 2.45, 2.2 and 2.25, and H to O within 1.3. Against PySCF's r²SCAN with all electrons in 11 small molecules, the gradients at In, Ga and Zn were on average 10 to 12% too small with the usual potentials, and 2 to 4% with semicore ones, which free the next s and p shells. With either they were about 4% too small at O, and 3% too large at H. In four cells of amorphous InGaZnO₄, semicore potentials raised In's by 10%, Ga's by 9% and Zn's by 4%. No value here is corrected for that. In five defects' cells with the usual potentials, a cutoff of 600 eV or four k-points moved an element's in r²SCAN by under 1% on average. No larger cell was tried, and no second code has repeated a film. Against seven measured couplings of Zn, Ga and O in crystalline oxides and hydroxides, r²SCAN's median miss was 20%, which misses our bar of 15%, LAK's 20% and HSE06's 18%. r²SCAN's were 20 to 26% too small at three Ga, 43% at the one Zn, and up to 17% too large at three O. With semicore potentials, which we tried afterwards, its median miss was 18%. We found none at In or H, or in a film."], "members": [{"member": "cell 1, site 100, O 130 (Ga2Zn)", "note": "Its form is of a sort that usually isn't the lowest at this charge.", "r²SCAN": 3.54, "LAK": 3.31, "HSE06": 3.67}, {"member": "cell 1, site 114, O 114 (InGaZn)", "note": "Its form leaves a lasting rearrangement of the film. Its form is of a sort that usually isn't the lowest at this charge.", "r²SCAN": 4.2, "LAK": 3.95, "HSE06": 4.39}, {"note": "Its form is of a sort that usually isn't the lowest at this charge.", "r²SCAN": 3.6, "LAK": 3.33, "HSE06": 3.82}, {"member": "cell 1, site 140, O 164 (Ga2Zn)", "note": "Its form leaves a lasting rearrangement of the film. Its form is of a sort that usually isn't the lowest at this charge.", "r²SCAN": 5.78, "LAK": 5.42, "HSE06": 5.98}, {"note": "Its form is of a sort that usually isn't the lowest at this charge.", "r²SCAN": 5.61, "LAK": 5.28, "HSE06": 5.83}, {"member": "cell 2, site 154, O 160 (InGaZn)", "note": "Its form leaves a lasting rearrangement of the film. Its form is of a sort that usually isn't the lowest at this charge.", "r²SCAN": 4.81, "LAK": 4.38, "HSE06": 5.06}, {"member": "cell 2, site 90, O 90 (InGa2Zn)", "note": "Its form is of a sort that usually isn't the lowest at this charge.", "r²SCAN": 3.35, "LAK": 3.18, "HSE06": 3.53}, {"note": "Its form is of a sort that usually isn't the lowest at this charge.", "r²SCAN": 4.37, "LAK": 4.12, "HSE06": 4.55}, {"member": "cell 3, site 111, O 144 (In3Zn)", "note": "Its form leaves a lasting rearrangement of the film. Its form is of a sort that usually isn't the lowest at this charge.", "r²SCAN": 3.0, "LAK": 2.84, "HSE06": 3.1}, {"member": "cell 3, site 115, O 128 (In2GaZn)", "note": "Its form leaves a lasting rearrangement of the film. Its form is of a sort that usually isn't the lowest at this charge.", "r²SCAN": 3.09, "LAK": 2.92, "HSE06": 3.23}, {"member": "cell 3, site 72, O 126 (In3)", "note": "Its form is of a sort that usually isn't the lowest at this charge.", "r²SCAN": 5.96, "LAK": 5.55, "HSE06": 6.24}, {"member": "cell 3, site 85, O 103 (GaZn2)", "note": "Its form is of a sort that usually isn't the lowest at this charge.", "r²SCAN": 4.72, "LAK": 4.41, "HSE06": 4.9}, {"note": "Its form leaves a lasting rearrangement of the film. Its form is of a sort that usually isn't the lowest at this charge.", "r²SCAN": 2.45, "LAK": 2.37, "HSE06": 2.48}, {"note": "Its form leaves a lasting rearrangement of the film. Its form is of a sort that usually isn't the lowest at this charge.", "r²SCAN": 2.01, "LAK": 1.89, "HSE06": 2.19}, {"member": "cell 4, site 88, O 88 (In2GaZn)", "note": "Its form leaves a lasting rearrangement of the film. Its form is of a sort that usually isn't the lowest at this charge.", "r²SCAN": 3.68, "LAK": 3.5, "HSE06": 3.81}, {"member": "cell 4, site 98, O 132 (In2GaZn)", "note": "Its form is of a sort that usually isn't the lowest at this charge.", "r²SCAN": 4.09, "LAK": 3.79, "HSE06": 4.33}, {"member": "cell 5, site 112, O 167 (In2GaZn)", "note": "Its form leaves a lasting rearrangement of the film. Its form is of a sort that usually isn't the lowest at this charge.", "r²SCAN": 2.85, "LAK": 2.62, "HSE06": 3.06}, {"member": "cell 5, site 127, O 110 (InZn3)", "note": "Its form is of a sort that usually isn't the lowest at this charge.", "r²SCAN": 3.02, "LAK": 2.88, "HSE06": 3.2}, {"member": "cell 5, site 73, O 100 (InGa2)", "note": "Its form leaves a lasting rearrangement of the film. Its form is of a sort that usually isn't the lowest at this charge.", "r²SCAN": 5.05, "LAK": 4.74, "HSE06": 5.26}, {"member": "cell 5, site 91, O 91 (InGaZn)", "note": "Its form is of a sort that usually isn't the lowest at this charge.", "r²SCAN": 4.82, "LAK": 4.66, "HSE06": 4.98}, {"note": "Its form is of a sort that usually isn't the lowest at this charge.", "r²SCAN": 2.35, "LAK": 2.27, "HSE06": 2.4}, {"member": "cell 6, site 148, O 140 (InGa2)", "note": "Its form leaves a lasting rearrangement of the film. Its form is of a sort that usually isn't the lowest at this charge.", "r²SCAN": 5.33, "LAK": 5.16, "HSE06": 5.48}, {"member": "cell 6, site 88, O 81 (In2Ga)", "note": "Its form leaves a lasting rearrangement of the film. Its form is of a sort that usually isn't the lowest at this charge.", "r²SCAN": 3.71, "LAK": 3.36, "HSE06": 3.95}, {"member": "cell 7, site 105, O 87 (Ga2Zn2)", "note": "Its form is of a sort that usually isn't the lowest at this charge.", "r²SCAN": 1.99, "LAK": 1.86, "HSE06": 2.1}, {"member": "cell 7, site 114, O 127 (InGaZn2)", "note": "Its form leaves a lasting rearrangement of the film. Its form is of a sort that usually isn't the lowest at this charge.", "r²SCAN": 3.37, "LAK": 3.22, "HSE06": 3.48}, {"member": "cell 7, site 75, O 113 (Ga2Zn)", "note": "Its form leaves a lasting rearrangement of the film. Its form is of a sort that usually isn't the lowest at this charge.", "r²SCAN": 3.68, "LAK": 3.48, "HSE06": 3.87}, {"member": "cell 7, site 81, O 135 (InGa2)", "note": "Its form leaves a lasting rearrangement of the film. Its form is of a sort that usually isn't the lowest at this charge.", "r²SCAN": 5.17, "LAK": 4.81, "HSE06": 5.41}, {"note": "Its form is of a sort that usually isn't the lowest at this charge.", "r²SCAN": 3.27, "LAK": 3.03, "HSE06": 3.34}, {"member": "cell 8, site 156, O 156 (In2Zn)", "note": "Its form is of a sort that usually isn't the lowest at this charge.", "r²SCAN": 4.41, "LAK": 4.02, "HSE06": 4.65}, {"note": "Its form leaves a lasting rearrangement of the film. Its form is of a sort that usually isn't the lowest at this charge.", "r²SCAN": 3.49, "LAK": 3.35, "HSE06": 3.62}, {"member": "cell 8, site 93, O 115 (InGaZn2)", "note": "Its form leaves a lasting rearrangement of the film. Its form is of a sort that usually isn't the lowest at this charge.", "r²SCAN": 2.3, "LAK": 2.15, "HSE06": 2.48}], "agreement": {"margin": 0.02, "all methods": {"on_each_member's_sign": {"agree": 31, "disagree": 0}, "on_each_pair's_order": {"agree": 449, "disagree": 8, "too_close_to_tell": 8}}, "LAK against r²SCAN": {"on_each_member's_sign": {"agree": 31, "disagree": 0}, "on_each_pair's_order": {"agree": 452, "disagree": 5, "too_close_to_tell": 8}, "mean_difference": -0.233, "mean_absolute_difference_as_percent_of_the_mean_size": 6.1, "mean_absolute_difference_in_changes_between_members_as_percent_of_their_mean_size": 8.8}, "HSE06 against r²SCAN": {"on_each_member's_sign": {"agree": 31, "disagree": 0}, "on_each_pair's_order": {"agree": 457, "disagree": 1, "too_close_to_tell": 7}, "mean_difference": 0.172, "mean_absolute_difference_as_percent_of_the_mean_size": 4.5, "mean_absolute_difference_in_changes_between_members_as_percent_of_their_mean_size": 5.3}}}, {"quantity": "the size of ¹⁷O's C_Q at a hydroxyl's O at charge −1 (with two electrons trapped on metals), in MHz", "methods_and_checks": ["Plane-wave PAW DFT in VASP 6.6.1, with the potentials In_d, Ga_d_GW, Zn, O and H, at 450 eV, in a periodic amorphous cell of about 72 metal atoms, made self-consistent at the one k-point (¼, ¼, ¼). Each run begins with a rough one in PBEsol, which in a charged cell gives a BRMIX warning, as it starts from neutral atoms. Every run is a single point at a structure that r²SCAN relaxed in our DFT code, in a cell that a learned potential had quenched. A defect's structure is a minimum from a search about one site. It needn't be the lowest there, nor its charge the stable one. The cell has one defect for about 100 O, and a uniform background cancels any charge. Its O are matched to the perfect film's by the least movement, which also names any vacant site, and a distance from the defect is from the nearest of that site and its H. r²SCAN and LAK are meta-GGAs, and HSE06 is a screened hybrid. A quadrupole coupling, as NMR sees it, is C_Q = eQV_zz/h, where V_zz is the largest principal value in size of the electric field gradient at the nucleus, with the atoms at rest and no spin. η is that tensor's asymmetry, from 0 to 1, and near 1 the sign of C_Q means little. Q is 2.85783 for ²H, −25.58 for ¹⁷O, 772 for ¹¹⁵In, 107 for ⁷¹Ga and 122 for ⁶⁷Zn, in mb (Pyykkö, Mol. Phys. 116, 1328, 2018), the last good to 8%. The cores are frozen, so their polarisation is left out. The atoms described are any H, any hydroxyl's O, the nearest metal to any H on metal and, where electrons are trapped, the nearby metal or pair of metals whose spheres gain most s electrons in r²SCAN. Beside an H, those must also match the metals that hold the electrons in our DFT code. If that leaves no O or no metal, the most changed one is added, which is that within 4 Å whose 1s level the defect moves most, up or down. In, Ga and Zn count as bonded to O within 2.65, 2.35 and 2.5 Å, and to H within 2.45, 2.2 and 2.25, and H to O within 1.3. Against PySCF's r²SCAN with all electrons in 11 small molecules, the gradients at In, Ga and Zn were on average 10 to 12% too small with the usual potentials, and 2 to 4% with semicore ones, which free the next s and p shells. With either they were about 4% too small at O, and 3% too large at H. In four cells of amorphous InGaZnO₄, semicore potentials raised In's by 10%, Ga's by 9% and Zn's by 4%. No value here is corrected for that. In five defects' cells with the usual potentials, a cutoff of 600 eV or four k-points moved an element's in r²SCAN by under 1% on average. No larger cell was tried, and no second code has repeated a film. Against seven measured couplings of Zn, Ga and O in crystalline oxides and hydroxides, r²SCAN's median miss was 20%, which misses our bar of 15%, LAK's 20% and HSE06's 18%. r²SCAN's were 20 to 26% too small at three Ga, 43% at the one Zn, and up to 17% too large at three O. With semicore potentials, which we tried afterwards, its median miss was 18%. We found none at In or H, or in a film."], "members": [{"member": "cell 1, site 100, O 139 (InGaZn)", "note": "Its form leaves a lasting rearrangement of the film. Its form is of a sort that in HSE06 is almost never as stable as charge +1, except in Ga-rich films with no In.", "r²SCAN": 5.22, "LAK": 5.5, "HSE06": 5.26}, {"member": "cell 1, site 114, O 128 (Zn3)", "note": "Its form leaves a lasting rearrangement of the film. Its form is of a sort that in HSE06 is almost never as stable as charge +1, except in Ga-rich films with no In.", "r²SCAN": 4.85, "LAK": 5.15, "HSE06": 4.91}, {"note": "Its form is shallow in r²SCAN, and may ionise in a larger cell. Its form lies over another that a wider search found at its site. Its form is of a sort that in HSE06 is almost never as stable as charge +1, except in Ga-rich films with no In.", "r²SCAN": 4.68, "LAK": 5.02, "HSE06": 4.67}, {"member": "cell 1, site 140, O 160 (GaZn)", "note": "Its form is shallow in r²SCAN, and may ionise in a larger cell. Its form leaves a lasting rearrangement of the film. Its form is of a sort that in HSE06 is almost never as stable as charge +1, except in Ga-rich films with no In.", "r²SCAN": 5.97, "LAK": 5.73, "HSE06": 6.16}, {"member": "cell 2, site 106, O 127 (Ga2Zn)", "note": "Its form leaves a lasting rearrangement of the film. Its form is of a sort that in HSE06 is almost never as stable as charge +1, except in Ga-rich films with no In.", "r²SCAN": 7.65, "LAK": 7.85, "HSE06": 7.66}, {"member": "cell 2, site 154, O 112 (InGa)", "note": "Its form is shallow in r²SCAN, and may ionise in a larger cell. Its form lies over another that a wider search found at its site. Its form is of a sort that in HSE06 is almost never as stable as charge +1, except in Ga-rich films with no In.", "r²SCAN": 6.91, "LAK": 6.77, "HSE06": 7.03}, {"member": "cell 2, site 90, O 156 (In2)", "note": "Its form leaves a lasting rearrangement of the film. Its form is of a sort that in HSE06 is almost never as stable as charge +1, except in Ga-rich films with no In.", "r²SCAN": 5.68, "LAK": 6.04, "HSE06": 5.71}, {"member": "cell 2, site 92, O 97 (InZn)", "note": "Its form is shallow in r²SCAN, and may ionise in a larger cell. Its form is of a sort that in HSE06 is almost never as stable as charge +1, except in Ga-rich films with no In.", "r²SCAN": 4.4, "LAK": 4.59, "HSE06": 4.51}, {"member": "cell 3, site 111, O 80 (Ga2)", "note": "Its form leaves a lasting rearrangement of the film. Its form is of a sort that in HSE06 is almost never as stable as charge +1, except in Ga-rich films with no In.", "r²SCAN": 4.61, "LAK": 4.54, "HSE06": 4.69}, {"member": "cell 3, site 115, O 122 (InGaZn)", "note": "Its form is shallow in r²SCAN, and may ionise in a larger cell. Its form leaves a lasting rearrangement of the film. Its form lies over another that a wider search found at its site. Its form is of a sort that in HSE06 is almost never as stable as charge +1, except in Ga-rich films with no In.", "r²SCAN": 4.36, "LAK": 4.6, "HSE06": 4.39}, {"member": "cell 3, site 72, O 119 (InZn2)", "note": "Its form is shallow in r²SCAN, and may ionise in a larger cell. Its form is of a sort that in HSE06 is almost never as stable as charge +1, except in Ga-rich films with no In.", "r²SCAN": 4.47, "LAK": 4.66, "HSE06": 4.54}, {"member": "cell 3, site 85, O 136 (Ga2Zn)", "note": "Its form leaves a lasting rearrangement of the film. Its form is of a sort that in HSE06 is almost never as stable as charge +1, except in Ga-rich films with no In.", "r²SCAN": 6.27, "LAK": 6.54, "HSE06": 6.28}, {"note": "Its form is shallow in r²SCAN, and may ionise in a larger cell. Its form leaves a lasting rearrangement of the film. Its form is of a sort that in HSE06 is almost never as stable as charge +1, except in Ga-rich films with no In."}, {"note": "Its form leaves a lasting rearrangement of the film. Its form is of a sort that in HSE06 is almost never as stable as charge +1, except in Ga-rich films with no In."}, {"member": "cell 4, site 88, O 138 (InZn)", "note": "Its form is shallow in r²SCAN, and may ionise in a larger cell. Its form is of a sort that in HSE06 is almost never as stable as charge +1, except in Ga-rich films with no In.", "r²SCAN": 5.55, "LAK": 5.62, "HSE06": 5.68}, {"member": "cell 4, site 98, O 94 (In2)", "note": "Its form lies over another that a wider search found at its site. Its form is of a sort that in HSE06 is almost never as stable as charge +1, except in Ga-rich films with no In.", "r²SCAN": 6.61, "LAK": 6.51, "HSE06": 6.77}, {"member": "cell 5, site 112, O 131 (GaZn2)", "note": "Its form leaves a lasting rearrangement of the film. Its form is of a sort that in HSE06 is almost never as stable as charge +1, except in Ga-rich films with no In.", "r²SCAN": 6.57, "LAK": 6.8, "HSE06": 6.62}, {"member": "cell 5, site 127, O 127 (InGa)", "note": "Its form leaves a lasting rearrangement of the film. Its form is of a sort that in HSE06 is almost never as stable as charge +1, except in Ga-rich films with no In. Its form relaxes to another structure in HSE06.", "r²SCAN": 6.56, "LAK": 6.79, "HSE06": 6.59}, {"member": "cell 5, site 73, O 144 (In3Ga)", "note": "Its form is of a sort that in HSE06 is almost never as stable as charge +1, except in Ga-rich films with no In.", "r²SCAN": 3.69, "LAK": 3.94, "HSE06": 3.66}, {"member": "cell 5, site 91, O 142 (InGa)", "note": "Its form is of a sort that in HSE06 is almost never as stable as charge +1, except in Ga-rich films with no In.", "r²SCAN": 7.13, "LAK": 7.42, "HSE06": 7.13}, {"note": "Its form is shallow in r²SCAN, and may ionise in a larger cell. Its form leaves a lasting rearrangement of the film. Its form is of a sort that in HSE06 is almost never as stable as charge +1, except in Ga-rich films with no In."}, {"member": "cell 6, site 148, O 103 (Ga2)", "note": "Its form is shallow in r²SCAN, and may ionise in a larger cell. Its form is of a sort that in HSE06 is almost never as stable as charge +1, except in Ga-rich films with no In.", "r²SCAN": 7.19, "LAK": 7.04, "HSE06": 7.31}, {"member": "cell 6, site 88, O 164 (GaZn2)", "note": "Its form is shallow in r²SCAN, and may ionise in a larger cell. Its form is of a sort that in HSE06 is almost never as stable as charge +1, except in Ga-rich films with no In.", "r²SCAN": 3.85, "LAK": 4.0, "HSE06": 3.89}, {"member": "cell 6, site 91, O 105 (InZn)", "note": "Its form is shallow in r²SCAN, and may ionise in a larger cell. Its form leaves a lasting rearrangement of the film. Its form is of a sort that in HSE06 is almost never as stable as charge +1, except in Ga-rich films with no In.", "r²SCAN": 6.54, "LAK": 6.66, "HSE06": 6.67}, {"member": "cell 7, site 105, O 165 (In2Ga)", "note": "Its form is shallow in r²SCAN, and may ionise in a larger cell. Its form leaves a lasting rearrangement of the film. Its form is of a sort that in HSE06 is almost never as stable as charge +1, except in Ga-rich films with no In.", "r²SCAN": 4.54, "LAK": 4.5, "HSE06": 4.67}, {"member": "cell 7, site 114, O 138 (InZn)", "note": "Its form lies over another that a wider search found at its site. Its form is of a sort that in HSE06 is almost never as stable as charge +1, except in Ga-rich films with no In.", "r²SCAN": 7.0, "LAK": 7.32, "HSE06": 7.01}, {"member": "cell 7, site 75, O 75 (In3)", "note": "Its form leaves a lasting rearrangement of the film. Its form lies over another that a wider search found at its site. Its form is of a sort that in HSE06 is almost never as stable as charge +1, except in Ga-rich films with no In.", "r²SCAN": 5.11, "LAK": 5.44}, {"member": "cell 7, site 81, O 106 (GaZn)", "note": "Its form is of a sort that in HSE06 is almost never as stable as charge +1, except in Ga-rich films with no In.", "r²SCAN": 7.03, "LAK": 7.25, "HSE06": 7.05}, {"note": "Its form leaves a lasting rearrangement of the film. Its form is of a sort that in HSE06 is almost never as stable as charge +1, except in Ga-rich films with no In.", "r²SCAN": 3.09, "LAK": 3.33, "HSE06": 3.16}, {"member": "cell 8, site 156, O 131 (InZn2)", "note": "Its form is shallow in r²SCAN, and may ionise in a larger cell. Its form leaves a lasting rearrangement of the film. Its form lies over another that a wider search found at its site. Its form is of a sort that in HSE06 is almost never as stable as charge +1, except in Ga-rich films with no In.", "r²SCAN": 5.29, "LAK": 5.55, "HSE06": 5.29}, {"member": "cell 8, site 156, from a search of the whole cell, O 156 (In2Zn)", "note": "Its form leaves a lasting rearrangement of the film. Its form is of a sort that in HSE06 is almost never as stable as charge +1, except in Ga-rich films with no In.", "r²SCAN": 6.0, "LAK": 6.37, "HSE06": 5.97}, {"note": "Its form is shallow in r²SCAN, and may ionise in a larger cell. Its form leaves a lasting rearrangement of the film. Its form is of a sort that in HSE06 is almost never as stable as charge +1, except in Ga-rich films with no In.", "r²SCAN": 5.06, "LAK": 5.18, "HSE06": 5.21}, {"member": "cell 8, site 93, O 123 (In2Zn)", "note": "Its form is shallow in r²SCAN, and may ionise in a larger cell. Its form is of a sort that in HSE06 is almost never as stable as charge +1, except in Ga-rich films with no In.", "r²SCAN": 5.55, "LAK": 5.96, "HSE06": 5.48}]}, {"quantity": "the size of ¹⁷O's C_Q at a hydroxyl's O at charge +1, in MHz", "methods_and_checks": ["Plane-wave PAW DFT in VASP 6.6.1, with the potentials In_d, Ga_d_GW, Zn, O and H, at 450 eV, in a periodic amorphous cell of about 72 metal atoms, made self-consistent at the one k-point (¼, ¼, ¼). Each run begins with a rough one in PBEsol, which in a charged cell gives a BRMIX warning, as it starts from neutral atoms. Every run is a single point at a structure that r²SCAN relaxed in our DFT code, in a cell that a learned potential had quenched. A defect's structure is a minimum from a search about one site. It needn't be the lowest there, nor its charge the stable one. The cell has one defect for about 100 O, and a uniform background cancels any charge. Its O are matched to the perfect film's by the least movement, which also names any vacant site, and a distance from the defect is from the nearest of that site and its H. r²SCAN and LAK are meta-GGAs, and HSE06 is a screened hybrid. A quadrupole coupling, as NMR sees it, is C_Q = eQV_zz/h, where V_zz is the largest principal value in size of the electric field gradient at the nucleus, with the atoms at rest and no spin. η is that tensor's asymmetry, from 0 to 1, and near 1 the sign of C_Q means little. Q is 2.85783 for ²H, −25.58 for ¹⁷O, 772 for ¹¹⁵In, 107 for ⁷¹Ga and 122 for ⁶⁷Zn, in mb (Pyykkö, Mol. Phys. 116, 1328, 2018), the last good to 8%. The cores are frozen, so their polarisation is left out. The atoms described are any H, any hydroxyl's O, the nearest metal to any H on metal and, where electrons are trapped, the nearby metal or pair of metals whose spheres gain most s electrons in r²SCAN. Beside an H, those must also match the metals that hold the electrons in our DFT code. If that leaves no O or no metal, the most changed one is added, which is that within 4 Å whose 1s level the defect moves most, up or down. In, Ga and Zn count as bonded to O within 2.65, 2.35 and 2.5 Å, and to H within 2.45, 2.2 and 2.25, and H to O within 1.3. Against PySCF's r²SCAN with all electrons in 11 small molecules, the gradients at In, Ga and Zn were on average 10 to 12% too small with the usual potentials, and 2 to 4% with semicore ones, which free the next s and p shells. With either they were about 4% too small at O, and 3% too large at H. In four cells of amorphous InGaZnO₄, semicore potentials raised In's by 10%, Ga's by 9% and Zn's by 4%. No value here is corrected for that. In five defects' cells with the usual potentials, a cutoff of 600 eV or four k-points moved an element's in r²SCAN by under 1% on average. No larger cell was tried, and no second code has repeated a film. Against seven measured couplings of Zn, Ga and O in crystalline oxides and hydroxides, r²SCAN's median miss was 20%, which misses our bar of 15%, LAK's 20% and HSE06's 18%. r²SCAN's were 20 to 26% too small at three Ga, 43% at the one Zn, and up to 17% too large at three O. With semicore potentials, which we tried afterwards, its median miss was 18%. We found none at In or H, or in a film."], "members": [{"member": "cell 1, site 100, O 99 (InZn2)", "note": "Its form leaves a lasting rearrangement of the film. Its form lies over another that a wider search found at its site.", "r²SCAN": 4.45, "LAK": 4.89, "HSE06": 4.43}, {"member": "cell 1, site 100, from a later search, O 81 (In2Ga)", "r²SCAN": 6.67, "LAK": 6.84, "HSE06": 6.77}, {"member": "cell 1, site 114, O 109 (InGa)", "note": "Its form leaves a lasting rearrangement of the film. Its form lies over another that a wider search found at its site.", "r²SCAN": 5.63, "LAK": 5.77, "HSE06": 5.78}, {"member": "cell 1, site 114, from a later search, O 109 (InGa)", "note": "Its form leaves a lasting rearrangement of the film.", "r²SCAN": 5.59, "LAK": 5.7, "HSE06": 5.75}, {"r²SCAN": 5.82, "LAK": 6.12, "HSE06": 5.86}, {"member": "cell 1, site 140, O 152 (InZn)", "note": "Its form leaves a lasting rearrangement of the film.", "r²SCAN": 6.64, "LAK": 6.47, "HSE06": 6.8}, {"member": "cell 2, site 106, O 139 (InZn)", "note": "Its form leaves a lasting rearrangement of the film.", "r²SCAN": 5.01, "LAK": 5.38, "HSE06": 5.03}, {"member": "cell 2, site 154, O 150 (In3)", "note": "Its form lies over another that a wider search found at its site.", "r²SCAN": 4.53, "LAK": 4.87, "HSE06": 4.47}, {"member": "cell 2, site 90, O 165 (Zn2)", "note": "Its form leaves a lasting rearrangement of the film. Its form lies over another that a wider search found at its site.", "r²SCAN": 6.35, "LAK": 6.52, "HSE06": 6.51}, {"member": "cell 2, site 92, O 83 (InZn)", "note": "Its form leaves a lasting rearrangement of the film.", "r²SCAN": 4.58, "LAK": 4.72, "HSE06": 4.68}, {"member": "cell 3, site 111, O 124 (InGaZn)", "note": "Its form leaves a lasting rearrangement of the film.", "r²SCAN": 4.5, "LAK": 4.7, "HSE06": 4.59}, {"member": "cell 3, site 115, O 148 (In2Zn)", "r²SCAN": 5.57, "LAK": 5.9, "HSE06": 5.54}, {"member": "cell 3, site 85, O 130 (In2)", "note": "Its form leaves a lasting rearrangement of the film.", "r²SCAN": 6.59, "LAK": 6.32, "HSE06": 6.82}, {"r²SCAN": 6.24, "LAK": 6.12, "HSE06": 6.36}, {"r²SCAN": 2.76, "LAK": 3.1, "HSE06": 2.72}, {"member": "cell 4, site 88, O 84 (Ga2)", "r²SCAN": 5.44, "LAK": 5.36, "HSE06": 5.59}, {"member": "cell 4, site 98, O 94 (In2)", "LAK": 6.21, "HSE06": 5.91}, {"member": "cell 5, site 112, O 142 (InZn2)", "r²SCAN": 6.49, "LAK": 6.81, "HSE06": 6.48}, {"member": "cell 5, site 127, O 157 (Ga2)", "r²SCAN": 5.59, "LAK": 5.5, "HSE06": 5.72}, {"member": "cell 5, site 73, O 98 (InGaZn)", "note": "Its form lies over another that a wider search found at its site.", "r²SCAN": 4.57, "LAK": 4.93, "HSE06": 4.53}, {"member": "cell 5, site 73, from a later search, O 136 (Zn3)", "note": "Its form leaves a lasting rearrangement of the film.", "r²SCAN": 2.98, "LAK": 3.32, "HSE06": 3.01}, {"r²SCAN": 5.4, "LAK": 5.67, "HSE06": 5.41}, {"member": "cell 6, site 148, O 79 (GaZn)", "r²SCAN": 7.41, "LAK": 7.14, "HSE06": 7.55}, {"member": "cell 6, site 88, O 164 (GaZn2)", "r²SCAN": 3.8, "LAK": 4.0, "HSE06": 3.88}, {"member": "cell 6, site 91, O 95 (In2Zn)", "r²SCAN": 5.63, "LAK": 5.97, "HSE06": 5.6}, {"member": "cell 7, site 105, O 138 (GaZn2)", "note": "Its form leaves a lasting rearrangement of the film.", "r²SCAN": 6.16, "LAK": 6.28, "HSE06": 6.27}, {"note": "Its form leaves a lasting rearrangement of the film.", "r²SCAN": 3.77, "LAK": 4.19, "HSE06": 3.76}, {"member": "cell 7, site 75, O 146 (InZn2)", "r²SCAN": 4.14, "LAK": 4.48, "HSE06": 4.15}, {"member": "cell 7, site 81, O 135 (InGa)", "r²SCAN": 5.5, "LAK": 5.26, "HSE06": 5.69}, {"r²SCAN": 7.16, "LAK": 7.45, "HSE06": 7.15}, {"member": "cell 8, site 156, O 156 (In2Zn)", "r²SCAN": 6.12, "LAK": 6.45, "HSE06": 6.11}, {"r²SCAN": 4.82, "LAK": 4.98, "HSE06": 4.89}, {"member": "cell 8, site 93, O 123 (In2Zn)", "r²SCAN": 5.0, "HSE06": 4.98}]}, {"quantity": "the size of ⁶⁷Zn's C_Q at a metal with a share of the trapped electrons at charge −1 (with two electrons trapped on metals), in MHz", "methods_and_checks": ["Plane-wave PAW DFT in VASP 6.6.1, with the potentials In_d, Ga_d_GW, Zn, O and H, at 450 eV, in a periodic amorphous cell of about 72 metal atoms, made self-consistent at the one k-point (¼, ¼, ¼). Each run begins with a rough one in PBEsol, which in a charged cell gives a BRMIX warning, as it starts from neutral atoms. Every run is a single point at a structure that r²SCAN relaxed in our DFT code, in a cell that a learned potential had quenched. A defect's structure is a minimum from a search about one site. It needn't be the lowest there, nor its charge the stable one. The cell has one defect for about 100 O, and a uniform background cancels any charge. Its O are matched to the perfect film's by the least movement, which also names any vacant site, and a distance from the defect is from the nearest of that site and its H. r²SCAN and LAK are meta-GGAs, and HSE06 is a screened hybrid. A quadrupole coupling, as NMR sees it, is C_Q = eQV_zz/h, where V_zz is the largest principal value in size of the electric field gradient at the nucleus, with the atoms at rest and no spin. η is that tensor's asymmetry, from 0 to 1, and near 1 the sign of C_Q means little. Q is 2.85783 for ²H, −25.58 for ¹⁷O, 772 for ¹¹⁵In, 107 for ⁷¹Ga and 122 for ⁶⁷Zn, in mb (Pyykkö, Mol. Phys. 116, 1328, 2018), the last good to 8%. The cores are frozen, so their polarisation is left out. The atoms described are any H, any hydroxyl's O, the nearest metal to any H on metal and, where electrons are trapped, the nearby metal or pair of metals whose spheres gain most s electrons in r²SCAN. Beside an H, those must also match the metals that hold the electrons in our DFT code. If that leaves no O or no metal, the most changed one is added, which is that within 4 Å whose 1s level the defect moves most, up or down. In, Ga and Zn count as bonded to O within 2.65, 2.35 and 2.5 Å, and to H within 2.45, 2.2 and 2.25, and H to O within 1.3. Against PySCF's r²SCAN with all electrons in 11 small molecules, the gradients at In, Ga and Zn were on average 10 to 12% too small with the usual potentials, and 2 to 4% with semicore ones, which free the next s and p shells. With either they were about 4% too small at O, and 3% too large at H. In four cells of amorphous InGaZnO₄, semicore potentials raised In's by 10%, Ga's by 9% and Zn's by 4%. No value here is corrected for that. In five defects' cells with the usual potentials, a cutoff of 600 eV or four k-points moved an element's in r²SCAN by under 1% on average. No larger cell was tried, and no second code has repeated a film. Against seven measured couplings of Zn, Ga and O in crystalline oxides and hydroxides, r²SCAN's median miss was 20%, which misses our bar of 15%, LAK's 20% and HSE06's 18%. r²SCAN's were 20 to 26% too small at three Ga, 43% at the one Zn, and up to 17% too large at three O. With semicore potentials, which we tried afterwards, its median miss was 18%. We found none at In or H, or in a film."], "members": [{"member": "cell 1, site 100, Zn 66 (3 O)", "note": "Its form leaves a lasting rearrangement of the film. Its form is of a sort that in HSE06 is almost never as stable as charge +1, except in Ga-rich films with no In.", "r²SCAN": 7.7, "LAK": 8.5, "HSE06": 8.5}, {"member": "cell 3, site 72, Zn 61 (3 O)", "note": "Its form is shallow in r²SCAN, and may ionise in a larger cell. Its form is of a sort that in HSE06 is almost never as stable as charge +1, except in Ga-rich films with no In.", "r²SCAN": 21.3, "LAK": 22.0, "HSE06": 22.6}, {"note": "Its form is shallow in r²SCAN, and may ionise in a larger cell. Its form leaves a lasting rearrangement of the film. Its form is of a sort that in HSE06 is almost never as stable as charge +1, except in Ga-rich films with no In."}, {"note": "Its form leaves a lasting rearrangement of the film. Its form is of a sort that in HSE06 is almost never as stable as charge +1, except in Ga-rich films with no In."}, {"member": "cell 7, site 114, Zn 67 (3 O)", "note": "Its form lies over another that a wider search found at its site. Its form is of a sort that in HSE06 is almost never as stable as charge +1, except in Ga-rich films with no In.", "r²SCAN": 19.4, "LAK": 20.4, "HSE06": 21.1}, {"member": "cell 8, site 156, from a search of the whole cell, Zn 69 (3 O)", "note": "Its form leaves a lasting rearrangement of the film. Its form is of a sort that in HSE06 is almost never as stable as charge +1, except in Ga-rich films with no In.", "r²SCAN": 19.5, "LAK": 20.5, "HSE06": 20.7}]}, {"quantity": "the size of ⁶⁷Zn's C_Q at the nearest metal to an H on metal at charge −1, in MHz", "methods_and_checks": ["Plane-wave PAW DFT in VASP 6.6.1, with the potentials In_d, Ga_d_GW, Zn, O and H, at 450 eV, in a periodic amorphous cell of about 72 metal atoms, made self-consistent at the one k-point (¼, ¼, ¼). Each run begins with a rough one in PBEsol, which in a charged cell gives a BRMIX warning, as it starts from neutral atoms. Every run is a single point at a structure that r²SCAN relaxed in our DFT code, in a cell that a learned potential had quenched. A defect's structure is a minimum from a search about one site. It needn't be the lowest there, nor its charge the stable one. The cell has one defect for about 100 O, and a uniform background cancels any charge. Its O are matched to the perfect film's by the least movement, which also names any vacant site, and a distance from the defect is from the nearest of that site and its H. r²SCAN and LAK are meta-GGAs, and HSE06 is a screened hybrid. A quadrupole coupling, as NMR sees it, is C_Q = eQV_zz/h, where V_zz is the largest principal value in size of the electric field gradient at the nucleus, with the atoms at rest and no spin. η is that tensor's asymmetry, from 0 to 1, and near 1 the sign of C_Q means little. Q is 2.85783 for ²H, −25.58 for ¹⁷O, 772 for ¹¹⁵In, 107 for ⁷¹Ga and 122 for ⁶⁷Zn, in mb (Pyykkö, Mol. Phys. 116, 1328, 2018), the last good to 8%. The cores are frozen, so their polarisation is left out. The atoms described are any H, any hydroxyl's O, the nearest metal to any H on metal and, where electrons are trapped, the nearby metal or pair of metals whose spheres gain most s electrons in r²SCAN. Beside an H, those must also match the metals that hold the electrons in our DFT code. If that leaves no O or no metal, the most changed one is added, which is that within 4 Å whose 1s level the defect moves most, up or down. In, Ga and Zn count as bonded to O within 2.65, 2.35 and 2.5 Å, and to H within 2.45, 2.2 and 2.25, and H to O within 1.3. Against PySCF's r²SCAN with all electrons in 11 small molecules, the gradients at In, Ga and Zn were on average 10 to 12% too small with the usual potentials, and 2 to 4% with semicore ones, which free the next s and p shells. With either they were about 4% too small at O, and 3% too large at H. In four cells of amorphous InGaZnO₄, semicore potentials raised In's by 10%, Ga's by 9% and Zn's by 4%. No value here is corrected for that. In five defects' cells with the usual potentials, a cutoff of 600 eV or four k-points moved an element's in r²SCAN by under 1% on average. No larger cell was tried, and no second code has repeated a film. Against seven measured couplings of Zn, Ga and O in crystalline oxides and hydroxides, r²SCAN's median miss was 20%, which misses our bar of 15%, LAK's 20% and HSE06's 18%. r²SCAN's were 20 to 26% too small at three Ga, 43% at the one Zn, and up to 17% too large at three O. With semicore potentials, which we tried afterwards, its median miss was 18%. We found none at In or H, or in a film."], "members": [{"member": "cell 1, site 114, Zn 65 (3 O and 1 H)", "note": "Its form leaves a lasting rearrangement of the film. Its form is of a sort that usually isn't the lowest at this charge.", "r²SCAN": 23.7, "LAK": 24.3, "HSE06": 24.6}, {"note": "Its form is of a sort that usually isn't the lowest at this charge.", "r²SCAN": 14.9, "LAK": 15.1, "HSE06": 15.5}, {"member": "cell 1, site 140, Zn 53 (3 O and 1 H)", "note": "Its form leaves a lasting rearrangement of the film. Its form is of a sort that usually isn't the lowest at this charge.", "r²SCAN": 5.9, "LAK": 6.2, "HSE06": 6.0}, {"member": "cell 2, site 106, Zn 66 (3 O and 1 H)", "note": "Its form is of a sort that usually isn't the lowest at this charge.", "r²SCAN": 34.4, "LAK": 35.0, "HSE06": 35.0}, {"member": "cell 2, site 90, Zn 53 (4 O and 1 H)", "note": "Its form is of a sort that usually isn't the lowest at this charge.", "r²SCAN": 6.7, "LAK": 7.1, "HSE06": 7.1}, {"member": "cell 3, site 72, Zn 69 (3 O and 1 H)", "note": "Its form is of a sort that usually isn't the lowest at this charge.", "LAK": 22.3, "HSE06": 22.6}, {"member": "cell 3, site 85, Zn 50 (3 O and 1 H)", "note": "Its form is of a sort that usually isn't the lowest at this charge.", "r²SCAN": 8.5, "LAK": 8.8, "HSE06": 8.8}, {"note": "Its form leaves a lasting rearrangement of the film. Its form is of a sort that usually isn't the lowest at this charge.", "r²SCAN": 5.9, "LAK": 6.4, "HSE06": 6.8}, {"note": "Its form leaves a lasting rearrangement of the film. Its form is of a sort that usually isn't the lowest at this charge.", "r²SCAN": 20.9, "LAK": 21.6, "HSE06": 21.3}, {"member": "cell 4, site 88, Zn 62 (3 O and 1 H)", "note": "Its form leaves a lasting rearrangement of the film. Its form is of a sort that usually isn't the lowest at this charge.", "r²SCAN": 36.1, "LAK": 36.5, "HSE06": 37.5}, {"member": "cell 5, site 112, Zn 62 (4 O and 1 H)", "note": "Its form leaves a lasting rearrangement of the film. Its form is of a sort that usually isn't the lowest at this charge.", "r²SCAN": 20.7, "HSE06": 21.4}, {"member": "cell 5, site 127, Zn 50 (3 O and 1 H)", "note": "Its form is of a sort that usually isn't the lowest at this charge.", "LAK": 27.3, "HSE06": 27.3}, {"member": "cell 5, site 91, Zn 49 (3 O and 1 H)", "note": "Its form is of a sort that usually isn't the lowest at this charge.", "r²SCAN": 14.0, "LAK": 14.1, "HSE06": 14.4}, {"note": "Its form is of a sort that usually isn't the lowest at this charge.", "r²SCAN": 31.3, "LAK": 31.9, "HSE06": 32.0}, {"member": "cell 7, site 114, Zn 51 (3 O and 1 H)", "note": "Its form leaves a lasting rearrangement of the film. Its form is of a sort that usually isn't the lowest at this charge.", "r²SCAN": 20.5, "LAK": 20.7, "HSE06": 21.1}, {"member": "cell 8, site 93, Zn 62 (4 O and 1 H)", "note": "Its form leaves a lasting rearrangement of the film. Its form is of a sort that usually isn't the lowest at this charge.", "r²SCAN": 26.7, "LAK": 27.3}]}, {"quantity": "the size of ⁷¹Ga's C_Q at a metal with a share of the trapped electrons at charge −1 (with two electrons trapped on metals), in MHz", "methods_and_checks": ["Plane-wave PAW DFT in VASP 6.6.1, with the potentials In_d, Ga_d_GW, Zn, O and H, at 450 eV, in a periodic amorphous cell of about 72 metal atoms, made self-consistent at the one k-point (¼, ¼, ¼). Each run begins with a rough one in PBEsol, which in a charged cell gives a BRMIX warning, as it starts from neutral atoms. Every run is a single point at a structure that r²SCAN relaxed in our DFT code, in a cell that a learned potential had quenched. A defect's structure is a minimum from a search about one site. It needn't be the lowest there, nor its charge the stable one. The cell has one defect for about 100 O, and a uniform background cancels any charge. Its O are matched to the perfect film's by the least movement, which also names any vacant site, and a distance from the defect is from the nearest of that site and its H. r²SCAN and LAK are meta-GGAs, and HSE06 is a screened hybrid. A quadrupole coupling, as NMR sees it, is C_Q = eQV_zz/h, where V_zz is the largest principal value in size of the electric field gradient at the nucleus, with the atoms at rest and no spin. η is that tensor's asymmetry, from 0 to 1, and near 1 the sign of C_Q means little. Q is 2.85783 for ²H, −25.58 for ¹⁷O, 772 for ¹¹⁵In, 107 for ⁷¹Ga and 122 for ⁶⁷Zn, in mb (Pyykkö, Mol. Phys. 116, 1328, 2018), the last good to 8%. The cores are frozen, so their polarisation is left out. The atoms described are any H, any hydroxyl's O, the nearest metal to any H on metal and, where electrons are trapped, the nearby metal or pair of metals whose spheres gain most s electrons in r²SCAN. Beside an H, those must also match the metals that hold the electrons in our DFT code. If that leaves no O or no metal, the most changed one is added, which is that within 4 Å whose 1s level the defect moves most, up or down. In, Ga and Zn count as bonded to O within 2.65, 2.35 and 2.5 Å, and to H within 2.45, 2.2 and 2.25, and H to O within 1.3. Against PySCF's r²SCAN with all electrons in 11 small molecules, the gradients at In, Ga and Zn were on average 10 to 12% too small with the usual potentials, and 2 to 4% with semicore ones, which free the next s and p shells. With either they were about 4% too small at O, and 3% too large at H. In four cells of amorphous InGaZnO₄, semicore potentials raised In's by 10%, Ga's by 9% and Zn's by 4%. No value here is corrected for that. In five defects' cells with the usual potentials, a cutoff of 600 eV or four k-points moved an element's in r²SCAN by under 1% on average. No larger cell was tried, and no second code has repeated a film. Against seven measured couplings of Zn, Ga and O in crystalline oxides and hydroxides, r²SCAN's median miss was 20%, which misses our bar of 15%, LAK's 20% and HSE06's 18%. r²SCAN's were 20 to 26% too small at three Ga, 43% at the one Zn, and up to 17% too large at three O. With semicore potentials, which we tried afterwards, its median miss was 18%. We found none at In or H, or in a film."], "members": [{"member": "cell 1, site 140, Ga 45 (4 O)", "note": "Its form is shallow in r²SCAN, and may ionise in a larger cell. Its form leaves a lasting rearrangement of the film. Its form is of a sort that in HSE06 is almost never as stable as charge +1, except in Ga-rich films with no In.", "r²SCAN": 7.3, "LAK": 8.0, "HSE06": 7.9}, {"member": "cell 2, site 106, Ga 43 (3 O)", "note": "Its form leaves a lasting rearrangement of the film. Its form is of a sort that in HSE06 is almost never as stable as charge +1, except in Ga-rich films with no In.", "r²SCAN": 16.9, "LAK": 18.3, "HSE06": 17.7}, {"member": "cell 2, site 90, Ga 28 (3 O)", "note": "Its form leaves a lasting rearrangement of the film. Its form is of a sort that in HSE06 is almost never as stable as charge +1, except in Ga-rich films with no In.", "r²SCAN": 15.6, "LAK": 16.6, "HSE06": 16.1}, {"member": "cell 3, site 111, Ga 33 (3 O)", "note": "Its form leaves a lasting rearrangement of the film. Its form is of a sort that in HSE06 is almost never as stable as charge +1, except in Ga-rich films with no In.", "r²SCAN": 27.9, "LAK": 29.9, "HSE06": 29.2}, {"note": "Its form is shallow in r²SCAN, and may ionise in a larger cell. Its form leaves a lasting rearrangement of the film. Its form is of a sort that in HSE06 is almost never as stable as charge +1, except in Ga-rich films with no In."}, {"note": "Its form leaves a lasting rearrangement of the film. Its form is of a sort that in HSE06 is almost never as stable as charge +1, except in Ga-rich films with no In."}, {"member": "cell 7, site 114, Ga 45 (3 O)", "note": "Its form lies over another that a wider search found at its site. Its form is of a sort that in HSE06 is almost never as stable as charge +1, except in Ga-rich films with no In.", "r²SCAN": 18.7, "LAK": 20.1, "HSE06": 20.0}, {"member": "cell 7, site 81, Ga 27 (3 O)", "note": "Its form is of a sort that in HSE06 is almost never as stable as charge +1, except in Ga-rich films with no In.", "r²SCAN": 28.5, "LAK": 28.7, "HSE06": 29.2}, {"note": "Its form leaves a lasting rearrangement of the film. Its form is of a sort that in HSE06 is almost never as stable as charge +1, except in Ga-rich films with no In.", "r²SCAN": 23.0, "LAK": 23.6, "HSE06": 23.5}, {"member": "cell 8, site 156, from a search of the whole cell, Ga 43 (3 O)", "note": "Its form leaves a lasting rearrangement of the film. Its form is of a sort that in HSE06 is almost never as stable as charge +1, except in Ga-rich films with no In.", "r²SCAN": 23.7, "LAK": 25.3}, {"member": "cell 8, site 93, Ga 42 (4 O)", "note": "Its form is shallow in r²SCAN, and may ionise in a larger cell. Its form is of a sort that in HSE06 is almost never as stable as charge +1, except in Ga-rich films with no In.", "r²SCAN": 14.0, "LAK": 15.9, "HSE06": 15.3}]}, {"quantity": "the size of ⁶⁷Zn's C_Q at the most changed metal within 4 Å at charge +1, in MHz", "methods_and_checks": ["Plane-wave PAW DFT in VASP 6.6.1, with the potentials In_d, Ga_d_GW, Zn, O and H, at 450 eV, in a periodic amorphous cell of about 72 metal atoms, made self-consistent at the one k-point (¼, ¼, ¼). Each run begins with a rough one in PBEsol, which in a charged cell gives a BRMIX warning, as it starts from neutral atoms. Every run is a single point at a structure that r²SCAN relaxed in our DFT code, in a cell that a learned potential had quenched. A defect's structure is a minimum from a search about one site. It needn't be the lowest there, nor its charge the stable one. The cell has one defect for about 100 O, and a uniform background cancels any charge. Its O are matched to the perfect film's by the least movement, which also names any vacant site, and a distance from the defect is from the nearest of that site and its H. r²SCAN and LAK are meta-GGAs, and HSE06 is a screened hybrid. A quadrupole coupling, as NMR sees it, is C_Q = eQV_zz/h, where V_zz is the largest principal value in size of the electric field gradient at the nucleus, with the atoms at rest and no spin. η is that tensor's asymmetry, from 0 to 1, and near 1 the sign of C_Q means little. Q is 2.85783 for ²H, −25.58 for ¹⁷O, 772 for ¹¹⁵In, 107 for ⁷¹Ga and 122 for ⁶⁷Zn, in mb (Pyykkö, Mol. Phys. 116, 1328, 2018), the last good to 8%. The cores are frozen, so their polarisation is left out. The atoms described are any H, any hydroxyl's O, the nearest metal to any H on metal and, where electrons are trapped, the nearby metal or pair of metals whose spheres gain most s electrons in r²SCAN. Beside an H, those must also match the metals that hold the electrons in our DFT code. If that leaves no O or no metal, the most changed one is added, which is that within 4 Å whose 1s level the defect moves most, up or down. In, Ga and Zn count as bonded to O within 2.65, 2.35 and 2.5 Å, and to H within 2.45, 2.2 and 2.25, and H to O within 1.3. Against PySCF's r²SCAN with all electrons in 11 small molecules, the gradients at In, Ga and Zn were on average 10 to 12% too small with the usual potentials, and 2 to 4% with semicore ones, which free the next s and p shells. With either they were about 4% too small at O, and 3% too large at H. In four cells of amorphous InGaZnO₄, semicore potentials raised In's by 10%, Ga's by 9% and Zn's by 4%. No value here is corrected for that. In five defects' cells with the usual potentials, a cutoff of 600 eV or four k-points moved an element's in r²SCAN by under 1% on average. No larger cell was tried, and no second code has repeated a film. Against seven measured couplings of Zn, Ga and O in crystalline oxides and hydroxides, r²SCAN's median miss was 20%, which misses our bar of 15%, LAK's 20% and HSE06's 18%. r²SCAN's were 20 to 26% too small at three Ga, 43% at the one Zn, and up to 17% too large at three O. With semicore potentials, which we tried afterwards, its median miss was 18%. We found none at In or H, or in a film."], "members": [{"member": "cell 1, site 140, Zn 60 (5 O)", "note": "Its form leaves a lasting rearrangement of the film.", "r²SCAN": 20.7, "LAK": 21.0, "HSE06": 21.3}, {"member": "cell 3, site 111, Zn 51 (4 O)", "note": "Its form leaves a lasting rearrangement of the film.", "r²SCAN": 26.1, "LAK": 26.7, "HSE06": 26.8}, {"member": "cell 3, site 85, Zn 50 (5 O)", "note": "Its form leaves a lasting rearrangement of the film.", "r²SCAN": 27.7, "LAK": 28.4, "HSE06": 28.0}, {"r²SCAN": 16.9, "LAK": 17.1, "HSE06": 17.3}, {"member": "cell 5, site 73, from a later search, Zn 65 (4 O)", "note": "Its form leaves a lasting rearrangement of the film.", "r²SCAN": 22.6, "LAK": 22.9, "HSE06": 23.2}, {"member": "cell 7, site 105, Zn 55 (4 O)", "note": "Its form leaves a lasting rearrangement of the film.", "r²SCAN": 43.7, "LAK": 44.5, "HSE06": 44.2}, {"member": "cell 7, site 114, Zn 65 (4 O)", "note": "Its form leaves a lasting rearrangement of the film.", "r²SCAN": 20.1, "LAK": 20.3, "HSE06": 21.0}], "agreement": {"margin": 0.2, "all methods": {"on_each_member's_sign": {"agree": 7, "disagree": 0}, "on_each_pair's_order": {"agree": 21, "disagree": 0}}, "LAK against r²SCAN": {"on_each_member's_sign": {"agree": 7, "disagree": 0}, "on_each_pair's_order": {"agree": 21, "disagree": 0}, "mean_difference": 0.443, "mean_absolute_difference_as_percent_of_the_mean_size": 1.7, "mean_absolute_difference_in_changes_between_members_as_percent_of_their_mean_size": 3.1}, "HSE06 against r²SCAN": {"on_each_member's_sign": {"agree": 7, "disagree": 0}, "on_each_pair's_order": {"agree": 21, "disagree": 0}, "mean_difference": 0.571, "mean_absolute_difference_as_percent_of_the_mean_size": 2.2, "mean_absolute_difference_in_changes_between_members_as_percent_of_their_mean_size": 2.5}}}, {"quantity": "the size of ¹¹⁵In's C_Q at the nearest metal to an H on metal at charge −1, in MHz", "methods_and_checks": ["Plane-wave PAW DFT in VASP 6.6.1, with the potentials In_d, Ga_d_GW, Zn, O and H, at 450 eV, in a periodic amorphous cell of about 72 metal atoms, made self-consistent at the one k-point (¼, ¼, ¼). Each run begins with a rough one in PBEsol, which in a charged cell gives a BRMIX warning, as it starts from neutral atoms. Every run is a single point at a structure that r²SCAN relaxed in our DFT code, in a cell that a learned potential had quenched. A defect's structure is a minimum from a search about one site. It needn't be the lowest there, nor its charge the stable one. The cell has one defect for about 100 O, and a uniform background cancels any charge. Its O are matched to the perfect film's by the least movement, which also names any vacant site, and a distance from the defect is from the nearest of that site and its H. r²SCAN and LAK are meta-GGAs, and HSE06 is a screened hybrid. A quadrupole coupling, as NMR sees it, is C_Q = eQV_zz/h, where V_zz is the largest principal value in size of the electric field gradient at the nucleus, with the atoms at rest and no spin. η is that tensor's asymmetry, from 0 to 1, and near 1 the sign of C_Q means little. Q is 2.85783 for ²H, −25.58 for ¹⁷O, 772 for ¹¹⁵In, 107 for ⁷¹Ga and 122 for ⁶⁷Zn, in mb (Pyykkö, Mol. Phys. 116, 1328, 2018), the last good to 8%. The cores are frozen, so their polarisation is left out. The atoms described are any H, any hydroxyl's O, the nearest metal to any H on metal and, where electrons are trapped, the nearby metal or pair of metals whose spheres gain most s electrons in r²SCAN. Beside an H, those must also match the metals that hold the electrons in our DFT code. If that leaves no O or no metal, the most changed one is added, which is that within 4 Å whose 1s level the defect moves most, up or down. In, Ga and Zn count as bonded to O within 2.65, 2.35 and 2.5 Å, and to H within 2.45, 2.2 and 2.25, and H to O within 1.3. Against PySCF's r²SCAN with all electrons in 11 small molecules, the gradients at In, Ga and Zn were on average 10 to 12% too small with the usual potentials, and 2 to 4% with semicore ones, which free the next s and p shells. With either they were about 4% too small at O, and 3% too large at H. In four cells of amorphous InGaZnO₄, semicore potentials raised In's by 10%, Ga's by 9% and Zn's by 4%. No value here is corrected for that. In five defects' cells with the usual potentials, a cutoff of 600 eV or four k-points moved an element's in r²SCAN by under 1% on average. No larger cell was tried, and no second code has repeated a film. Against seven measured couplings of Zn, Ga and O in crystalline oxides and hydroxides, r²SCAN's median miss was 20%, which misses our bar of 15%, LAK's 20% and HSE06's 18%. r²SCAN's were 20 to 26% too small at three Ga, 43% at the one Zn, and up to 17% too large at three O. With semicore potentials, which we tried afterwards, its median miss was 18%. We found none at In or H, or in a film."], "members": [{"member": "cell 2, site 154, In 4 (4 O and 1 H)", "note": "Its form leaves a lasting rearrangement of the film. Its form is of a sort that usually isn't the lowest at this charge.", "r²SCAN": 223.0, "LAK": 222.0, "HSE06": 236.0}, {"member": "cell 3, site 111, In 10 (5 O and 1 H)", "note": "Its form leaves a lasting rearrangement of the film. Its form is of a sort that usually isn't the lowest at this charge.", "r²SCAN": 363.0, "LAK": 365.0, "HSE06": 379.0}, {"member": "cell 3, site 115, In 2 (5 O and 1 H)", "note": "Its form leaves a lasting rearrangement of the film. Its form is of a sort that usually isn't the lowest at this charge.", "r²SCAN": 394.0, "LAK": 394.0, "HSE06": 416.0}, {"member": "cell 5, site 73, In 19 (3 O and 1 H)", "note": "Its form leaves a lasting rearrangement of the film. Its form is of a sort that usually isn't the lowest at this charge.", "r²SCAN": 470.0, "LAK": 459.0, "HSE06": 491.0}, {"member": "cell 6, site 148, In 3 (4 O and 1 H)", "note": "Its form leaves a lasting rearrangement of the film. Its form is of a sort that usually isn't the lowest at this charge.", "r²SCAN": 389.0, "LAK": 386.0, "HSE06": 407.0}, {"member": "cell 7, site 75, In 15 (4 O and 1 H)", "note": "Its form leaves a lasting rearrangement of the film. Its form is of a sort that usually isn't the lowest at this charge.", "r²SCAN": 206.0, "LAK": 202.0, "HSE06": 219.0}, {"note": "Its form is of a sort that usually isn't the lowest at this charge.", "r²SCAN": 194.0, "LAK": 193.0, "HSE06": 204.0}, {"note": "Its form leaves a lasting rearrangement of the film. Its form is of a sort that usually isn't the lowest at this charge.", "r²SCAN": 102.0, "LAK": 102.0, "HSE06": 107.0}], "agreement": {"margin": 2.0, "all methods": {"on_each_member's_sign": {"agree": 8, "disagree": 0}, "on_each_pair's_order": {"agree": 28, "disagree": 0}}, "LAK against r²SCAN": {"on_each_member's_sign": {"agree": 8, "disagree": 0}, "on_each_pair's_order": {"agree": 28, "disagree": 0}, "mean_difference": -2.25, "mean_absolute_difference_as_percent_of_the_mean_size": 0.9, "mean_absolute_difference_in_changes_between_members_as_percent_of_their_mean_size": 2.8}, "HSE06 against r²SCAN": {"on_each_member's_sign": {"agree": 8, "disagree": 0}, "on_each_pair's_order": {"agree": 28, "disagree": 0}, "mean_difference": 14.8, "mean_absolute_difference_as_percent_of_the_mean_size": 5.0, "mean_absolute_difference_in_changes_between_members_as_percent_of_their_mean_size": 4.5}}}, {"quantity": "the size of ⁷¹Ga's C_Q at the most changed metal within 4 Å at charge +1, in MHz", "methods_and_checks": ["Plane-wave PAW DFT in VASP 6.6.1, with the potentials In_d, Ga_d_GW, Zn, O and H, at 450 eV, in a periodic amorphous cell of about 72 metal atoms, made self-consistent at the one k-point (¼, ¼, ¼). Each run begins with a rough one in PBEsol, which in a charged cell gives a BRMIX warning, as it starts from neutral atoms. Every run is a single point at a structure that r²SCAN relaxed in our DFT code, in a cell that a learned potential had quenched. A defect's structure is a minimum from a search about one site. It needn't be the lowest there, nor its charge the stable one. The cell has one defect for about 100 O, and a uniform background cancels any charge. Its O are matched to the perfect film's by the least movement, which also names any vacant site, and a distance from the defect is from the nearest of that site and its H. r²SCAN and LAK are meta-GGAs, and HSE06 is a screened hybrid. A quadrupole coupling, as NMR sees it, is C_Q = eQV_zz/h, where V_zz is the largest principal value in size of the electric field gradient at the nucleus, with the atoms at rest and no spin. η is that tensor's asymmetry, from 0 to 1, and near 1 the sign of C_Q means little. Q is 2.85783 for ²H, −25.58 for ¹⁷O, 772 for ¹¹⁵In, 107 for ⁷¹Ga and 122 for ⁶⁷Zn, in mb (Pyykkö, Mol. Phys. 116, 1328, 2018), the last good to 8%. The cores are frozen, so their polarisation is left out. The atoms described are any H, any hydroxyl's O, the nearest metal to any H on metal and, where electrons are trapped, the nearby metal or pair of metals whose spheres gain most s electrons in r²SCAN. Beside an H, those must also match the metals that hold the electrons in our DFT code. If that leaves no O or no metal, the most changed one is added, which is that within 4 Å whose 1s level the defect moves most, up or down. In, Ga and Zn count as bonded to O within 2.65, 2.35 and 2.5 Å, and to H within 2.45, 2.2 and 2.25, and H to O within 1.3. Against PySCF's r²SCAN with all electrons in 11 small molecules, the gradients at In, Ga and Zn were on average 10 to 12% too small with the usual potentials, and 2 to 4% with semicore ones, which free the next s and p shells. With either they were about 4% too small at O, and 3% too large at H. In four cells of amorphous InGaZnO₄, semicore potentials raised In's by 10%, Ga's by 9% and Zn's by 4%. No value here is corrected for that. In five defects' cells with the usual potentials, a cutoff of 600 eV or four k-points moved an element's in r²SCAN by under 1% on average. No larger cell was tried, and no second code has repeated a film. Against seven measured couplings of Zn, Ga and O in crystalline oxides and hydroxides, r²SCAN's median miss was 20%, which misses our bar of 15%, LAK's 20% and HSE06's 18%. r²SCAN's were 20 to 26% too small at three Ga, 43% at the one Zn, and up to 17% too large at three O. With semicore potentials, which we tried afterwards, its median miss was 18%. We found none at In or H, or in a film."], "members": [{"member": "cell 2, site 90, Ga 35 (5 O)", "note": "Its form leaves a lasting rearrangement of the film. Its form lies over another that a wider search found at its site.", "r²SCAN": 3.2, "LAK": 3.3, "HSE06": 3.4}, {"member": "cell 2, site 92, Ga 25 (4 O)", "note": "Its form leaves a lasting rearrangement of the film.", "r²SCAN": 10.6, "LAK": 10.7, "HSE06": 11.1}, {"member": "cell 3, site 115, Ga 44 (4 O)", "r²SCAN": 19.1, "LAK": 19.1, "HSE06": 19.8}, {"member": "cell 5, site 127, Ga 24 (5 O)", "r²SCAN": 33.1, "LAK": 33.8, "HSE06": 34.4}, {"r²SCAN": 30.2, "LAK": 30.3, "HSE06": 31.4}, {"member": "cell 6, site 148, Ga 38 (4 O)", "r²SCAN": 16.3, "LAK": 16.2, "HSE06": 17.1}, {"member": "cell 6, site 88, Ga 31 (4 O)", "r²SCAN": 16.2, "LAK": 16.2, "HSE06": 17.0}, {"member": "cell 7, site 81, Ga 29 (4 O)", "r²SCAN": 11.9, "LAK": 11.9, "HSE06": 12.4}], "agreement": {"margin": 0.2, "all methods": {"on_each_member's_sign": {"agree": 8, "disagree": 0}, "on_each_pair's_order": {"agree": 27, "disagree": 0, "too_close_to_tell": 1}}, "LAK against r²SCAN": {"on_each_member's_sign": {"agree": 8, "disagree": 0}, "on_each_pair's_order": {"agree": 27, "disagree": 0, "too_close_to_tell": 1}, "mean_difference": 0.112, "mean_absolute_difference_as_percent_of_the_mean_size": 0.8, "mean_absolute_difference_in_changes_between_members_as_percent_of_their_mean_size": 2.0}, "HSE06 against r²SCAN": {"on_each_member's_sign": {"agree": 8, "disagree": 0}, "on_each_pair's_order": {"agree": 27, "disagree": 0, "too_close_to_tell": 1}, "mean_difference": 0.75, "mean_absolute_difference_as_percent_of_the_mean_size": 4.3, "mean_absolute_difference_in_changes_between_members_as_percent_of_their_mean_size": 3.7}}}]}